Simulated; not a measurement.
{"material": "Co in Ni at 400 K", "family": "solutes at the grain boundaries of a chip's metals", "design": {"metal": "Ni", "solute": "Co", "kelvin": 400}, "subject": "A solute's segregation to high-angle grain boundaries of a metal", "method": "The DFT code: r²SCAN with PAW at 420 eV and Gaussian smearing of 0.2 eV, extrapolated to none, with spin where the host is Ni, and a starting spin on solutes that may keep one. One solute lies in a cube of 108 atoms, or at one of three high-angle boundaries in a periodic bicrystal of 88 to 100. The learned potential PET-OMat (or PET-MAD, for O and F in Ni) picks up to four sites at each, and DFT relaxes them. The boundaries' widths, the harmonic vibrations and the thermal expansion come from such a potential. White and Coghlan's isotherm combines the sites. Each energy is corrected, from DFT's stress, for the strain that the cell would release if the grain could swell or the boundary widen. The boundary's stiffness is the potential's.", "check_against_measurements": {"summary": "Fourteen pairs, eleven in Cu or Ni and one each in Al, Pt and Nb, were compared with tracer diffusion, Auger spectra, microanalysis and boundary energies (among them Divinski and co-workers' on Ag, Bi, Ge and Ni in Cu), whose methods can differ by 0.3 eV, and by 0.9 for Fe in Cu. The change between two solutes, which was tested only in Cu and Ni, was 0.28 eV off, against 0.46 for predicting no change (in Cu alone, 0.27 against 0.34), with 17 of 18 large changes in the right direction, and our values were on average 0.2 eV too strong, and up to 0.5, or 0.7 for Co in Nb, a metal that isn't offered because one of our boundaries in it is unsound. The measured values were about 0.6 of ours, so the error grows with the strength, and none stronger than −1.1 eV was checked outside Fe. In Fe, which isn't offered, ten pairs did worse than predicting no change (0.55 against 0.35). Six more pairs, whose measurements are probably only bounds, came out 0.2 to 0.7 eV stronger than those, and nothing checks a solute in Ag, the deepest site or the added volume. The clean boundaries' energies, which the reports print, failed a check against hot metals (0.92 J/m² in Cu, against 0.63).", "properties": {"free energy of segregation to the boundaries": {"bar": "missed, with an error in a change of 0.28 eV on the fourteen pairs that we picked after seeing the measurements and before calculating, which is just at the bar and beats the 0.46 of predicting no change, and of 0.47 eV, with 12 of 18 large changes in the right direction, under the rules as first written, where predicting no change gives 0.39", "least_change_taken_as_resolved": "0.55 eV"}}, "failed": {"a clean boundary's energy": "an error in a change of 0.60 in the logarithm, against a bar of 0.30 and 0.50 for predicting no change"}}, "limits": "Three ordered boundaries stand for a polycrystal's. The sites fill independently, so solutes neither attract nor repel one another, beyond their own images 7 to 10 Å away. Whether the solute would dissolve or precipitate isn't tested. A site is set aside if the boundary rebuilds around it and stays so without the solute. In the small cell one grain can slide about 1 Å towards a solute. Such sites are kept, and their number is rough. A solute with no preference comes out near −0.05 eV, since the sites that are counted can make several monolayers. A solute with spin starts from one state in each cell, and no lower one is sought. In test cells of non-magnetic metals, of which only Cu's had a grain boundary, other starts lowered none by more than 0.13 eV, except Co in Au (0.7 eV).", "values": [{"property": "volume that one dissolved atom adds", "value": 0.171, "unit": "Å³"}, {"property": "free energy of segregation to the boundaries", "value": -0.057, "unit": "eV"}, {"property": "segregation energy at the deepest site that was calculated", "value": -0.047, "unit": "eV"}], "free_energy_of_segregation_eV_by_kelvin": {"400": -0.057, "500": -0.066, "600": -0.075, "700": -0.084, "800": -0.093, "900": -0.102}, "report": "Ni is fcc here, with a = 3.478 Å and a bulk modulus of 220 GPa, and is ferromagnetic, with 0.80 µB an atom.\nIn the grain, Co (in place of one Ni, 12 neighbours at 2.45 Å and the next at 3.48, +2.0 µB) changes the volume by +0.17 Å³, or +2% of one Ni atom's. The learned potential PET-OMat relaxed that cell, and r²SCAN's forces on it were too small to ask for a further step.\nThe energy to move one Co from the grain to each site, without vibrations, so that a negative one attracts it. The learned potential PET-OMat picked and first relaxed these sites, and r²SCAN in the DFT code relaxed them further wherever its forces asked for that. A site's number names a place in that clean boundary, and is the same for every solute in this metal. Its count can take in other sites that are nearly alike.\n  Σ5(210) tilt, clean 1.42 J/m² at 0 K:\n    -0.03 eV, counted as 14.8 sites/nm² (in place of one Ni, 0.0 Å from site 1, with like sites only 2.18 Å apart, 10 neighbours at 2.17–2.63 Å and the next at 3.30, +2.1 µB)\n    -0.02 eV, counted as 29.6 sites/nm² (in place of one Ni, 0.0 Å from site 4, with like sites only 2.48 Å apart, 12 neighbours at 2.36–2.59 Å and the next at 3.38, +2.0 µB)\n    +0.01 eV, counted as 14.8 sites/nm² (in place of one Ni, 0.0 Å from site 2, 11 neighbours at 2.39–2.54 Å and the next at 3.24, +2.1 µB)\n    +0.49 eV, counted as 7.4 sites/nm² (interstitial, 11 neighbours at 2.17–2.85 Å and the next at 3.50, +2.0 µB)\n  Σ9(221) tilt, clean 1.30 J/m² at 0 K:\n    -0.02 eV, counted as 11.0 sites/nm² (in place of one Ni, 0.0 Å from site 6, with like sites only 2.45 Å apart, 12 neighbours at 2.43–2.49 Å and the next at 3.44, +2.0 µB)\n    +0.00 eV, counted as 11.0 sites/nm² (in place of one Ni, 0.1 Å from site 2, with like sites only 2.46 Å apart, 10 neighbours at 2.28–2.54 Å and the next at 2.92, +2.1 µB)\n    +0.00 eV, counted as 11.0 sites/nm² (in place of one Ni, 0.0 Å from site 1, with like sites only 2.46 Å apart, 10 neighbours at 2.27–2.46 Å and the next at 3.36, +2.1 µB)\n  Σ5(100) twist, clean 1.24 J/m² at 0 K:\n    -0.05 eV, counted as 26.4 sites/nm² (in place of one Ni, 0.0 Å from site 3, with like sites only 2.43 Å apart, 12 neighbours at 2.39–2.54 Å and the next at 3.44, +2.0 µB)\n    -0.02 eV, counted as 26.4 sites/nm² (in place of one Ni, 0.0 Å from site 1, with like sites only 2.27 Å apart, 10 neighbours at 2.25–2.54 Å and the next at 3.10, +2.1 µB)\n    +0.05 eV, counted as 6.6 sites/nm² (in place of one Ni, 0.0 Å from site 4, 12 neighbours at 2.43–2.46 Å and the next at 3.41, +2.0 µB)\n    Sites set aside, since the metal stayed rebuilt in the potential once the solute was gone: 1.\nTo the three boundaries together, at 400 K and a quarter of a monolayer, the free energy of segregation is -0.06 eV. It would be -0.06 without the vibrations and thermal expansion, which are the learned potential's, on the structures that it relaxed.", "cells": [{"cell": "clean grain", "dft_version": "0.2.0", "k_mesh": [6, 6, 6], "energy_eV": -631290.782181443, "stress_GPa": [[-0.0694, 0.0, 0.0], [0.0, -0.0694, -0.0], [0.0, -0.0, -0.0694]], "total_site_moment_bohr_magnetons": 86.29, "start_made_by": "the ideal lattice", "start_angstrom": {"symbols": ["Ni", "Ni", "Ni", "Ni", "Ni", "Ni", "Ni", "Ni", "Ni", "Ni", "Ni", "Ni", "Ni", "Ni", "Ni", "Ni", "Ni", "Ni", "Ni", "Ni", "Ni", "Ni", "Ni", "Ni", "Ni", "Ni", "Ni", "Ni", "Ni", "Ni", "Ni", "Ni", "Ni", "Ni", "Ni", "Ni", "Ni", "Ni", "Ni", "Ni", "Ni", "Ni", "Ni", "Ni", "Ni", "Ni", "Ni", "Ni", "Ni", "Ni", "Ni", "Ni", "Ni", "Ni", "Ni", "Ni", "Ni", "Ni", "Ni", "Ni", "Ni", "Ni", "Ni", "Ni", "Ni", "Ni", "Ni", "Ni", "Ni", "Ni", "Ni", "Ni", "Ni", "Ni", "Ni", "Ni", "Ni", "Ni", "Ni", "Ni", "Ni", "Ni", "Ni", "Ni", "Ni", "Ni", "Ni", "Ni", "Ni", "Ni", "Ni", "Ni", "Ni", "Ni", "Ni", "Ni", "Ni", "Ni", "Ni", "Ni", "Ni", "Ni", "Ni", "Ni", "Ni", "Ni", "Ni", "Ni"], "cell": [[10.4352, 0.0, 0.0], [0.0, 10.4352, 0.0], [0.0, 0.0, 10.4352]], "positions": [[0.0, 0.0, 0.0], [0.0, 1.7392, 1.7392], [1.7392, 0.0, 1.7392], [1.7392, 1.7392, 0.0], [0.0, 0.0, 3.4784], [0.0, 1.7392, 5.2176], [1.7392, 0.0, 5.2176], [1.7392, 1.7392, 3.4784], [0.0, 0.0, 6.9568], [0.0, 1.7392, 8.696], [1.7392, 0.0, 8.696], [1.7392, 1.7392, 6.9568], [0.0, 3.4784, 0.0], [0.0, 5.2176, 1.7392], [1.7392, 3.4784, 1.7392], [1.7392, 5.2176, 0.0], [0.0, 3.4784, 3.4784], [0.0, 5.2176, 5.2176], [1.7392, 3.4784, 5.2176], [1.7392, 5.2176, 3.4784], [0.0, 3.4784, 6.9568], [0.0, 5.2176, 8.696], [1.7392, 3.4784, 8.696], [1.7392, 5.2176, 6.9568], [0.0, 6.9568, 0.0], [0.0, 8.696, 1.7392], [1.7392, 6.9568, 1.7392], [1.7392, 8.696, 0.0], [0.0, 6.9568, 3.4784], [0.0, 8.696, 5.2176], [1.7392, 6.9568, 5.2176], [1.7392, 8.696, 3.4784], [0.0, 6.9568, 6.9568], [0.0, 8.696, 8.696], [1.7392, 6.9568, 8.696], [1.7392, 8.696, 6.9568], [3.4784, 0.0, 0.0], [3.4784, 1.7392, 1.7392], [5.2176, 0.0, 1.7392], [5.2176, 1.7392, 0.0], [3.4784, 0.0, 3.4784], [3.4784, 1.7392, 5.2176], [5.2176, 0.0, 5.2176], [5.2176, 1.7392, 3.4784], [3.4784, 0.0, 6.9568], [3.4784, 1.7392, 8.696], [5.2176, 0.0, 8.696], [5.2176, 1.7392, 6.9568], [3.4784, 3.4784, 0.0], [3.4784, 5.2176, 1.7392], [5.2176, 3.4784, 1.7392], [5.2176, 5.2176, 0.0], [3.4784, 3.4784, 3.4784], [3.4784, 5.2176, 5.2176], [5.2176, 3.4784, 5.2176], [5.2176, 5.2176, 3.4784], [3.4784, 3.4784, 6.9568], [3.4784, 5.2176, 8.696], [5.2176, 3.4784, 8.696], [5.2176, 5.2176, 6.9568], [3.4784, 6.9568, 0.0], [3.4784, 8.696, 1.7392], [5.2176, 6.9568, 1.7392], [5.2176, 8.696, 0.0], [3.4784, 6.9568, 3.4784], [3.4784, 8.696, 5.2176], [5.2176, 6.9568, 5.2176], [5.2176, 8.696, 3.4784], [3.4784, 6.9568, 6.9568], [3.4784, 8.696, 8.696], [5.2176, 6.9568, 8.696], [5.2176, 8.696, 6.9568], [6.9568, 0.0, 0.0], [6.9568, 1.7392, 1.7392], [8.696, 0.0, 1.7392], [8.696, 1.7392, 0.0], [6.9568, 0.0, 3.4784], [6.9568, 1.7392, 5.2176], [8.696, 0.0, 5.2176], [8.696, 1.7392, 3.4784], [6.9568, 0.0, 6.9568], [6.9568, 1.7392, 8.696], [8.696, 0.0, 8.696], [8.696, 1.7392, 6.9568], [6.9568, 3.4784, 0.0], [6.9568, 5.2176, 1.7392], [8.696, 3.4784, 1.7392], [8.696, 5.2176, 0.0], [6.9568, 3.4784, 3.4784], [6.9568, 5.2176, 5.2176], [8.696, 3.4784, 5.2176], [8.696, 5.2176, 3.4784], [6.9568, 3.4784, 6.9568], [6.9568, 5.2176, 8.696], [8.696, 3.4784, 8.696], [8.696, 5.2176, 6.9568], [6.9568, 6.9568, 0.0], [6.9568, 8.696, 1.7392], [8.696, 6.9568, 1.7392], [8.696, 8.696, 0.0], [6.9568, 6.9568, 3.4784], [6.9568, 8.696, 5.2176], [8.696, 6.9568, 5.2176], [8.696, 8.696, 3.4784], [6.9568, 6.9568, 6.9568], [6.9568, 8.696, 8.696], [8.696, 6.9568, 8.696], [8.696, 8.696, 6.9568]]}, "relaxed_by_dft_angstrom": {"symbols": ["Ni", "Ni", "Ni", "Ni", "Ni", "Ni", "Ni", "Ni", "Ni", "Ni", "Ni", "Ni", "Ni", "Ni", "Ni", "Ni", "Ni", "Ni", "Ni", "Ni", "Ni", "Ni", "Ni", "Ni", "Ni", "Ni", "Ni", "Ni", "Ni", "Ni", "Ni", "Ni", "Ni", "Ni", "Ni", "Ni", "Ni", "Ni", "Ni", "Ni", "Ni", "Ni", "Ni", "Ni", "Ni", "Ni", "Ni", "Ni", "Ni", "Ni", "Ni", "Ni", "Ni", "Ni", "Ni", "Ni", "Ni", "Ni", "Ni", "Ni", "Ni", "Ni", "Ni", "Ni", "Ni", "Ni", "Ni", "Ni", "Ni", "Ni", "Ni", "Ni", "Ni", "Ni", "Ni", "Ni", "Ni", "Ni", "Ni", "Ni", "Ni", "Ni", "Ni", "Ni", "Ni", "Ni", "Ni", "Ni", "Ni", "Ni", "Ni", "Ni", "Ni", "Ni", "Ni", "Ni", "Ni", "Ni", "Ni", "Ni", "Ni", "Ni", "Ni", "Ni", "Ni", "Ni", "Ni", "Ni"], "cell": [[10.4352, 0.0, 0.0], [0.0, 10.4352, 0.0], [0.0, 0.0, 10.4352]], "positions": [[-0.0, -0.0, -0.0], [-0.0, 1.7392, 1.7392], [1.7392, -0.0, 1.7392], [1.7392, 1.7392, -0.0], [-0.0, -0.0, 3.4784], [-0.0, 1.7392, 5.2176], [1.7392, -0.0, 5.2176], [1.7392, 1.7392, 3.4784], [-0.0, -0.0, 6.9568], [-0.0, 1.7392, 8.696], [1.7392, -0.0, 8.696], [1.7392, 1.7392, 6.9568], [-0.0, 3.4784, -0.0], [-0.0, 5.2176, 1.7392], [1.7392, 3.4784, 1.7392], [1.7392, 5.2176, -0.0], [-0.0, 3.4784, 3.4784], [-0.0, 5.2176, 5.2176], [1.7392, 3.4784, 5.2176], [1.7392, 5.2176, 3.4784], [-0.0, 3.4784, 6.9568], [-0.0, 5.2176, 8.696], [1.7392, 3.4784, 8.696], [1.7392, 5.2176, 6.9568], [-0.0, 6.9568, -0.0], [-0.0, 8.696, 1.7392], [1.7392, 6.9568, 1.7392], [1.7392, 8.696, -0.0], [-0.0, 6.9568, 3.4784], [-0.0, 8.696, 5.2176], [1.7392, 6.9568, 5.2176], [1.7392, 8.696, 3.4784], [-0.0, 6.9568, 6.9568], [-0.0, 8.696, 8.696], [1.7392, 6.9568, 8.696], [1.7392, 8.696, 6.9568], [3.4784, -0.0, -0.0], [3.4784, 1.7392, 1.7392], [5.2176, -0.0, 1.7392], [5.2176, 1.7392, -0.0], [3.4784, -0.0, 3.4784], [3.4784, 1.7392, 5.2176], [5.2176, -0.0, 5.2176], [5.2176, 1.7392, 3.4784], [3.4784, -0.0, 6.9568], [3.4784, 1.7392, 8.696], [5.2176, -0.0, 8.696], [5.2176, 1.7392, 6.9568], [3.4784, 3.4784, -0.0], [3.4784, 5.2176, 1.7392], [5.2176, 3.4784, 1.7392], [5.2176, 5.2176, -0.0], [3.4784, 3.4784, 3.4784], [3.4784, 5.2176, 5.2176], [5.2176, 3.4784, 5.2176], [5.2176, 5.2176, 3.4784], [3.4784, 3.4784, 6.9568], [3.4784, 5.2176, 8.696], [5.2176, 3.4784, 8.696], [5.2176, 5.2176, 6.9568], [3.4784, 6.9568, -0.0], [3.4784, 8.696, 1.7392], [5.2176, 6.9568, 1.7392], [5.2176, 8.696, -0.0], [3.4784, 6.9568, 3.4784], [3.4784, 8.696, 5.2176], [5.2176, 6.9568, 5.2176], [5.2176, 8.696, 3.4784], [3.4784, 6.9568, 6.9568], [3.4784, 8.696, 8.696], [5.2176, 6.9568, 8.696], [5.2176, 8.696, 6.9568], [6.9568, -0.0, -0.0], [6.9568, 1.7392, 1.7392], [8.696, -0.0, 1.7392], [8.696, 1.7392, -0.0], [6.9568, -0.0, 3.4784], [6.9568, 1.7392, 5.2176], [8.696, -0.0, 5.2176], [8.696, 1.7392, 3.4784], [6.9568, -0.0, 6.9568], [6.9568, 1.7392, 8.696], [8.696, -0.0, 8.696], [8.696, 1.7392, 6.9568], [6.9568, 3.4784, -0.0], [6.9568, 5.2176, 1.7392], [8.696, 3.4784, 1.7392], [8.696, 5.2176, -0.0], [6.9568, 3.4784, 3.4784], [6.9568, 5.2176, 5.2176], [8.696, 3.4784, 5.2176], [8.696, 5.2176, 3.4784], [6.9568, 3.4784, 6.9568], [6.9568, 5.2176, 8.696], [8.696, 3.4784, 8.696], [8.696, 5.2176, 6.9568], [6.9568, 6.9568, -0.0], [6.9568, 8.696, 1.7392], [8.696, 6.9568, 1.7392], [8.696, 8.696, -0.0], [6.9568, 6.9568, 3.4784], [6.9568, 8.696, 5.2176], [8.696, 6.9568, 5.2176], [8.696, 8.696, 3.4784], [6.9568, 6.9568, 6.9568], [6.9568, 8.696, 8.696], [8.696, 6.9568, 8.696], [8.696, 8.696, 6.9568]]}}, {"cell": "grain with one Co", "site": "in place of one Ni, 12 neighbours at 2.45 Å and the next at 3.48, +2.0 µB", "energy_from_the_grain_eV": 0.0, "dft_version": "0.2.0", "k_mesh": [6, 6, 6], "energy_eV": -630577.0553684415, "stress_GPa": [[-0.1025, 0.0, -0.0], [0.0, -0.1025, -0.0], [-0.0, -0.0, -0.1025]], "total_site_moment_bohr_magnetons": 87.41, "start_made_by": "relaxation in the learned potential PET-OMat", "start_angstrom": {"symbols": ["Co", "Ni", "Ni", "Ni", "Ni", "Ni", "Ni", "Ni", "Ni", "Ni", "Ni", "Ni", "Ni", "Ni", "Ni", "Ni", "Ni", "Ni", "Ni", "Ni", "Ni", "Ni", "Ni", "Ni", "Ni", "Ni", "Ni", "Ni", "Ni", "Ni", "Ni", "Ni", "Ni", "Ni", "Ni", "Ni", "Ni", "Ni", "Ni", "Ni", "Ni", "Ni", "Ni", "Ni", "Ni", "Ni", "Ni", "Ni", "Ni", "Ni", "Ni", "Ni", "Ni", "Ni", "Ni", "Ni", "Ni", "Ni", "Ni", "Ni", "Ni", "Ni", "Ni", "Ni", "Ni", "Ni", "Ni", "Ni", "Ni", "Ni", "Ni", "Ni", "Ni", "Ni", "Ni", "Ni", "Ni", "Ni", "Ni", "Ni", "Ni", "Ni", "Ni", "Ni", "Ni", "Ni", "Ni", "Ni", "Ni", "Ni", "Ni", "Ni", "Ni", "Ni", "Ni", "Ni", "Ni", "Ni", "Ni", "Ni", "Ni", "Ni", "Ni", "Ni", "Ni", "Ni", "Ni", "Ni"], "cell": [[10.4352, 0.0, 0.0], [0.0, 10.4352, 0.0], [0.0, 0.0, 10.4352]], "positions": [[0.001142, 0.002503, 0.005775], [0.001142, 1.736923, 1.740194], [1.735561, 0.002503, 1.740194], [1.735561, 1.736923, 0.005775], [0.001142, 0.002503, 3.486822], [0.001142, 1.742315, 5.223375], [1.740953, 0.002503, 5.223375], [1.739302, 1.740663, 3.482924], [0.001142, 0.002503, 6.959928], [0.001142, 1.736923, 8.706556], [1.735561, 0.002503, 8.706556], [1.739302, 1.740663, 6.963826], [0.001142, 3.483551, 0.005775], [0.001142, 5.220103, 1.745587], [1.739302, 3.479653, 1.743935], [1.740953, 5.220103, 0.005775], [0.001142, 3.48359, 3.486862], [0.001142, 5.220103, 5.223375], [1.740839, 3.480476, 5.223375], [1.740839, 5.220103, 3.483748], [0.001142, 3.48359, 6.959888], [0.001142, 5.220103, 8.701164], [1.739302, 3.479653, 8.702815], [1.740839, 5.220103, 6.963002], [0.001142, 6.956656, 0.005775], [0.001142, 8.703284, 1.740194], [1.739302, 6.960554, 1.743935], [1.735561, 8.703284, 0.005775], [0.001142, 6.956616, 3.486862], [0.001142, 8.697892, 5.223375], [1.740839, 6.95973, 5.223375], [1.739302, 8.699543, 3.482924], [0.001142, 6.956616, 6.959888], [0.001142, 8.703284, 8.706556], [1.739302, 6.960554, 8.702815], [1.739302, 8.699543, 6.963826], [3.482189, 0.002503, 0.005775], [3.478291, 1.740663, 1.743935], [5.218742, 0.002503, 1.745587], [5.218742, 1.742315, 0.005775], [3.482229, 0.002503, 3.486862], [3.479114, 1.742201, 5.223375], [5.218742, 0.002503, 5.223375], [5.218742, 1.742201, 3.483748], [3.482229, 0.002503, 6.959888], [3.478291, 1.740663, 8.702815], [5.218742, 0.002503, 8.701164], [5.218742, 1.742201, 6.963002], [3.482229, 3.48359, 0.005775], [3.479114, 5.220103, 1.745473], [5.218742, 3.480476, 1.745473], [5.218742, 5.220103, 0.005775], [3.479101, 3.480462, 3.483734], [3.479518, 5.220103, 5.223375], [5.218742, 3.48088, 5.223375], [5.218742, 5.220103, 3.484152], [3.479101, 3.480462, 6.963016], [3.479114, 5.220103, 8.701278], [5.218742, 3.480476, 8.701278], [5.218742, 5.220103, 6.962599], [3.482229, 6.956616, 0.005775], [3.478291, 8.699543, 1.743935], [5.218742, 6.95973, 1.745473], [5.218742, 8.697892, 0.005775], [3.479101, 6.959744, 3.483734], [3.479114, 8.698006, 5.223375], [5.218742, 6.959327, 5.223375], [5.218742, 8.698006, 3.483748], [3.479101, 6.959744, 6.963016], [3.478291, 8.699543, 8.702815], [5.218742, 6.95973, 8.701278], [5.218742, 8.698006, 6.963002], [6.955294, 0.002503, 0.005775], [6.959192, 1.740663, 1.743935], [8.701922, 0.002503, 1.740194], [8.701922, 1.736923, 0.005775], [6.955254, 0.002503, 3.486862], [6.958369, 1.742201, 5.223375], [8.69653, 0.002503, 5.223375], [8.698182, 1.740663, 3.482924], [6.955254, 0.002503, 6.959888], [6.959192, 1.740663, 8.702815], [8.701922, 0.002503, 8.706556], [8.698182, 1.740663, 6.963826], [6.955254, 3.48359, 0.005775], [6.958369, 5.220103, 1.745473], [8.698182, 3.479653, 1.743935], [8.69653, 5.220103, 0.005775], [6.958382, 3.480462, 3.483734], [6.957965, 5.220103, 5.223375], [8.696644, 3.480476, 5.223375], [8.696644, 5.220103, 3.483748], [6.958382, 3.480462, 6.963016], [6.958369, 5.220103, 8.701278], [8.698182, 3.479653, 8.702815], [8.696644, 5.220103, 6.963002], [6.955254, 6.956616, 0.005775], [6.959192, 8.699543, 1.743935], [8.698182, 6.960554, 1.743935], [8.701922, 8.703284, 0.005775], [6.958382, 6.959744, 3.483734], [6.958369, 8.698006, 5.223375], [8.696644, 6.95973, 5.223375], [8.698182, 8.699543, 3.482924], [6.958382, 6.959744, 6.963016], [6.959192, 8.699543, 8.702815], [8.698182, 6.960554, 8.702815], [8.698182, 8.699543, 6.963826]]}, "relaxed_by_dft_angstrom": {"symbols": ["Co", "Ni", "Ni", "Ni", "Ni", "Ni", "Ni", "Ni", "Ni", "Ni", "Ni", "Ni", "Ni", "Ni", "Ni", "Ni", "Ni", "Ni", "Ni", "Ni", "Ni", "Ni", "Ni", "Ni", "Ni", "Ni", "Ni", "Ni", "Ni", "Ni", "Ni", "Ni", "Ni", "Ni", "Ni", "Ni", "Ni", "Ni", "Ni", "Ni", "Ni", "Ni", "Ni", "Ni", "Ni", "Ni", "Ni", "Ni", "Ni", "Ni", "Ni", "Ni", "Ni", "Ni", "Ni", "Ni", "Ni", "Ni", "Ni", "Ni", "Ni", "Ni", "Ni", "Ni", "Ni", "Ni", "Ni", "Ni", "Ni", "Ni", "Ni", "Ni", "Ni", "Ni", "Ni", "Ni", "Ni", "Ni", "Ni", "Ni", "Ni", "Ni", "Ni", "Ni", "Ni", "Ni", "Ni", "Ni", "Ni", "Ni", "Ni", "Ni", "Ni", "Ni", "Ni", "Ni", "Ni", "Ni", "Ni", "Ni", "Ni", "Ni", "Ni", "Ni", "Ni", "Ni", "Ni", "Ni"], "cell": [[10.4352, 0.0, 0.0], [0.0, 10.4352, 0.0], [0.0, 0.0, 10.4352]], "positions": [[0.001142, 0.002503, 0.005775], [0.001142, 1.736922, 1.740194], [1.735561, 0.002503, 1.740194], [1.735561, 1.736922, 0.005775], [0.001142, 0.002503, 3.486822], [0.001142, 1.742315, 5.223375], [1.740953, 0.002503, 5.223375], [1.739302, 1.740663, 3.482924], [0.001142, 0.002503, 6.959928], [0.001142, 1.736922, 8.706556], [1.735561, 0.002503, 8.706556], [1.739302, 1.740663, 6.963826], [0.001142, 3.48355, 0.005775], [0.001142, 5.220103, 1.745587], [1.739302, 3.479652, 1.743935], [1.740953, 5.220103, 0.005775], [0.001142, 3.48359, 3.486862], [0.001142, 5.220103, 5.223375], [1.740839, 3.480476, 5.223375], [1.740839, 5.220103, 3.483748], [0.001142, 3.48359, 6.959888], [0.001142, 5.220103, 8.701164], [1.739302, 3.479652, 8.702815], [1.740839, 5.220103, 6.963002], [0.001142, 6.956656, 0.005775], [0.001142, 8.703284, 1.740194], [1.739302, 6.960554, 1.743935], [1.735561, 8.703284, 0.005775], [0.001142, 6.956616, 3.486862], [0.001142, 8.697892, 5.223375], [1.740839, 6.95973, 5.223375], [1.739302, 8.699543, 3.482924], [0.001142, 6.956616, 6.959888], [0.001142, 8.703284, 8.706556], [1.739302, 6.960554, 8.702815], [1.739302, 8.699543, 6.963826], [3.482189, 0.002503, 0.005775], [3.478291, 1.740663, 1.743935], [5.218742, 0.002503, 1.745587], [5.218742, 1.742315, 0.005775], [3.482229, 0.002503, 3.486862], [3.479115, 1.742201, 5.223375], [5.218742, 0.002503, 5.223375], [5.218742, 1.742201, 3.483748], [3.482229, 0.002503, 6.959888], [3.478291, 1.740663, 8.702815], [5.218742, 0.002503, 8.701164], [5.218742, 1.742201, 6.963002], [3.482229, 3.48359, 0.005775], [3.479115, 5.220103, 1.745473], [5.218742, 3.480476, 1.745473], [5.218742, 5.220103, 0.005775], [3.479101, 3.480462, 3.483734], [3.479518, 5.220103, 5.223375], [5.218742, 3.48088, 5.223375], [5.218742, 5.220103, 3.484152], [3.479101, 3.480462, 6.963016], [3.479115, 5.220103, 8.701278], [5.218742, 3.480476, 8.701278], [5.218742, 5.220103, 6.962599], [3.482229, 6.956616, 0.005775], [3.478291, 8.699543, 1.743935], [5.218742, 6.95973, 1.745473], [5.218742, 8.697892, 0.005775], [3.479101, 6.959744, 3.483734], [3.479115, 8.698006, 5.223375], [5.218742, 6.959327, 5.223375], [5.218742, 8.698006, 3.483748], [3.479101, 6.959744, 6.963016], [3.478291, 8.699543, 8.702815], [5.218742, 6.95973, 8.701278], [5.218742, 8.698006, 6.963002], [6.955294, 0.002503, 0.005775], [6.959192, 1.740663, 1.743935], [8.701922, 0.002503, 1.740194], [8.701922, 1.736922, 0.005775], [6.955255, 0.002503, 3.486862], [6.958369, 1.742201, 5.223375], [8.69653, 0.002503, 5.223375], [8.698182, 1.740663, 3.482924], [6.955255, 0.002503, 6.959888], [6.959192, 1.740663, 8.702815], [8.701922, 0.002503, 8.706556], [8.698182, 1.740663, 6.963826], [6.955255, 3.48359, 0.005775], [6.958369, 5.220103, 1.745473], [8.698182, 3.479652, 1.743935], [8.69653, 5.220103, 0.005775], [6.958383, 3.480462, 3.483734], [6.957965, 5.220103, 5.223375], [8.696644, 3.480476, 5.223375], [8.696644, 5.220103, 3.483748], [6.958383, 3.480462, 6.963016], [6.958369, 5.220103, 8.701278], [8.698182, 3.479652, 8.702815], [8.696644, 5.220103, 6.963002], [6.955255, 6.956616, 0.005775], [6.959192, 8.699543, 1.743935], [8.698182, 6.960554, 1.743935], [8.701922, 8.703284, 0.005775], [6.958383, 6.959744, 3.483734], [6.958369, 8.698006, 5.223375], [8.696644, 6.95973, 5.223375], [8.698182, 8.699543, 3.482924], [6.958383, 6.959744, 6.963016], [6.959192, 8.699543, 8.702815], [8.698182, 6.960554, 8.702815], [8.698182, 8.699543, 6.963826]]}}, {"cell": "clean Σ5(210) tilt boundary", "dft_version": "0.2.0", "k_mesh": [5, 4, 2], "energy_eV": -514375.4687607335, "stress_GPa": [[2.1371, 0.0001, -0.1348], [0.0001, 3.2277, -0.0637], [-0.1348, -0.0637, -0.5934]], "total_site_moment_bohr_magnetons": 72.12, "start_made_by": "relaxation in the learned potential PET-OMat", "start_angstrom": {"symbols": ["Ni", "Ni", "Ni", "Ni", "Ni", "Ni", "Ni", "Ni", "Ni", "Ni", "Ni", "Ni", "Ni", "Ni", "Ni", "Ni", "Ni", "Ni", "Ni", "Ni", "Ni", "Ni", "Ni", "Ni", "Ni", "Ni", "Ni", "Ni", "Ni", "Ni", "Ni", "Ni", "Ni", "Ni", "Ni", "Ni", "Ni", "Ni", "Ni", "Ni", "Ni", "Ni", "Ni", "Ni", "Ni", "Ni", "Ni", "Ni", "Ni", "Ni", "Ni", "Ni", "Ni", "Ni", "Ni", "Ni", "Ni", "Ni", "Ni", "Ni", "Ni", "Ni", "Ni", "Ni", "Ni", "Ni", "Ni", "Ni", "Ni", "Ni", "Ni", "Ni", "Ni", "Ni", "Ni", "Ni", "Ni", "Ni", "Ni", "Ni", "Ni", "Ni", "Ni", "Ni", "Ni", "Ni", "Ni", "Ni"], "cell": [[6.9568, 0.0, 0.0], [0.0, 7.777939, -0.0], [-0.028987, 1.490772, 17.769768]], "positions": [[1.725689, 1.976491, 14.00694], [3.465594, 3.524766, 14.529342], [1.725414, 5.067471, 15.390601], [1.724205, 2.766764, 16.230009], [3.46329, 4.294978, 16.908952], [6.940482, 1.99427, 17.748361], [1.750888, 2.046204, 0.839851], [3.490792, 3.594479, 1.362253], [3.485547, 1.214253, 2.464736], [1.741833, 2.018969, 4.109696], [1.741341, 7.460923, 3.548519], [6.948535, 8.245686, 12.904457], [1.735941, 1.999016, 11.820674], [3.474649, 3.552001, 11.259497], [3.475516, 1.204352, 10.425096], [1.737266, 2.798121, 9.601908], [1.737673, 8.230225, 8.861344], [3.477462, 2.002513, 8.084547], [1.73902, 3.568457, 7.284646], [1.739609, 1.229714, 6.507849], [3.479215, 2.772849, 5.767285], [3.480165, 0.477648, 4.944097], [3.464889, 5.86546, 14.00694], [5.204794, 7.413736, 14.529342], [3.464614, 8.956441, 15.390601], [3.463405, 6.655733, 16.230009], [5.20249, 8.183947, 16.908952], [1.722882, 5.88324, 17.748361], [3.490088, 5.935173, 0.839851], [5.229992, 7.483448, 1.362253], [5.224747, 5.103223, 2.464736], [3.481033, 5.907939, 4.109696], [3.480541, 3.571954, 3.548519], [1.730935, 4.356716, 12.904457], [3.475141, 5.887986, 11.820674], [5.213849, 7.44097, 11.259497], [5.214716, 5.093322, 10.425096], [3.476466, 6.68709, 9.601908], [3.476873, 4.341256, 8.861344], [5.216662, 5.891482, 8.084547], [3.47822, 7.457426, 7.284646], [3.478809, 5.118683, 6.507849], [5.218415, 6.661819, 5.767285], [5.219365, 4.366617, 4.944097], [5.204089, 1.976491, 14.00694], [6.943994, 3.524766, 14.529342], [5.203814, 5.067471, 15.390601], [5.202605, 2.766764, 16.230009], [6.94169, 4.294978, 16.908952], [3.462082, 1.99427, 17.748361], [5.229288, 2.046204, 0.839851], [6.969192, 3.594479, 1.362253], [6.963947, 1.214253, 2.464736], [5.220233, 2.018969, 4.109696], [5.219741, 7.460923, 3.548519], [3.470135, 8.245686, 12.904457], [5.214341, 1.999016, 11.820674], [6.953049, 3.552001, 11.259497], [6.953916, 1.204352, 10.425096], [5.215666, 2.798121, 9.601908], [5.216073, 8.230225, 8.861344], [6.955862, 2.002513, 8.084547], [5.21742, 3.568457, 7.284646], [5.218009, 1.229714, 6.507849], [6.957615, 2.772849, 5.767285], [6.958565, 0.477648, 4.944097], [6.943289, 5.86546, 14.00694], [1.726394, 7.413736, 14.529342], [6.943014, 8.956441, 15.390601], [6.941805, 6.655733, 16.230009], [1.72409, 8.183947, 16.908952], [5.201282, 5.88324, 17.748361], [6.968488, 5.935173, 0.839851], [1.751592, 7.483448, 1.362253], [1.746347, 5.103223, 2.464736], [6.959433, 5.907939, 4.109696], [6.958941, 3.571954, 3.548519], [5.209335, 4.356716, 12.904457], [6.953541, 5.887986, 11.820674], [1.735449, 7.44097, 11.259497], [1.736316, 5.093322, 10.425096], [6.954866, 6.68709, 9.601908], [6.955273, 4.341256, 8.861344], [1.738262, 5.891482, 8.084547], [6.95662, 7.457426, 7.284646], [6.957209, 5.118683, 6.507849], [1.740015, 6.661819, 5.767285], [1.740965, 4.366617, 4.944097]]}, "relaxed_by_dft_angstrom": {"symbols": ["Ni", "Ni", "Ni", "Ni", "Ni", "Ni", "Ni", "Ni", "Ni", "Ni", "Ni", "Ni", "Ni", "Ni", "Ni", "Ni", "Ni", "Ni", "Ni", "Ni", "Ni", "Ni", "Ni", "Ni", "Ni", "Ni", "Ni", "Ni", "Ni", "Ni", "Ni", "Ni", "Ni", "Ni", "Ni", "Ni", "Ni", "Ni", "Ni", "Ni", "Ni", "Ni", "Ni", "Ni", "Ni", "Ni", "Ni", "Ni", "Ni", "Ni", "Ni", "Ni", "Ni", "Ni", "Ni", "Ni", "Ni", "Ni", "Ni", "Ni", "Ni", "Ni", "Ni", "Ni", "Ni", "Ni", "Ni", "Ni", "Ni", "Ni", "Ni", "Ni", "Ni", "Ni", "Ni", "Ni", "Ni", "Ni", "Ni", "Ni", "Ni", "Ni", "Ni", "Ni", "Ni", "Ni", "Ni", "Ni"], "cell": [[6.9568, 0.0, 0.0], [0.0, 7.777939, 0.0], [-0.028987, 1.490772, 17.769768]], "positions": [[1.725985, 1.972552, 14.000252], [3.465675, 3.532944, 14.53777], [1.725301, 5.07047, 15.395501], [1.724402, 2.764962, 16.223142], [3.463093, 4.296779, 16.915819], [6.940594, 1.991271, 17.74346], [1.750807, 2.038026, 0.831423], [3.490496, 3.598417, 1.368941], [3.485881, 1.221099, 2.466996], [1.742325, 2.009432, 4.12137], [1.741879, 7.462393, 3.549347], [6.948201, 8.238841, 12.902197], [1.735403, 1.997546, 11.819846], [3.474157, 3.561537, 11.247823], [3.475233, 1.210341, 10.416541], [1.736974, 2.797215, 9.600503], [1.737571, 8.229402, 8.856808], [3.477402, 2.004237, 8.085435], [1.739079, 3.566733, 7.283758], [1.739711, 1.230537, 6.512385], [3.479508, 2.773755, 5.76869], [3.480449, 0.471659, 4.952652], [3.465185, 5.861522, 14.000252], [5.204875, 7.421913, 14.53777], [3.464501, 8.95944, 15.395501], [3.463602, 6.653932, 16.223142], [5.202293, 8.185749, 16.915819], [1.722994, 5.880241, 17.74346], [3.490007, 5.926995, 0.831423], [5.229696, 7.487387, 1.368941], [5.225081, 5.110068, 2.466996], [3.481525, 5.898402, 4.12137], [3.481079, 3.573424, 3.549347], [1.730601, 4.349871, 12.902197], [3.474603, 5.886515, 11.819846], [5.213357, 7.450507, 11.247823], [5.214433, 5.09931, 10.416541], [3.476174, 6.686184, 9.600503], [3.476771, 4.340433, 8.856808], [5.216602, 5.893207, 8.085435], [3.478279, 7.455702, 7.283758], [3.478911, 5.119506, 6.512385], [5.218708, 6.662724, 5.76869], [5.219649, 4.360629, 4.952652], [5.204385, 1.972552, 14.000252], [6.944075, 3.532944, 14.53777], [5.203701, 5.07047, 15.395501], [5.202802, 2.764962, 16.223142], [6.941493, 4.296779, 16.915819], [3.462194, 1.991271, 17.74346], [5.229207, 2.038026, 0.831423], [6.968896, 3.598417, 1.368941], [6.964281, 1.221099, 2.466996], [5.220725, 2.009432, 4.12137], [5.220279, 7.462393, 3.549347], [3.469801, 8.238841, 12.902197], [5.213803, 1.997546, 11.819846], [6.952557, 3.561537, 11.247823], [6.953633, 1.210341, 10.416541], [5.215374, 2.797215, 9.600503], [5.215971, 8.229402, 8.856808], [6.955802, 2.004237, 8.085435], [5.217479, 3.566733, 7.283758], [5.218111, 1.230537, 6.512385], [6.957908, 2.773755, 5.76869], [6.958849, 0.471659, 4.952652], [6.943585, 5.861522, 14.000252], [1.726475, 7.421913, 14.53777], [6.942901, 8.95944, 15.395501], [6.942002, 6.653932, 16.223142], [1.723893, 8.185749, 16.915819], [5.201394, 5.880241, 17.74346], [6.968407, 5.926995, 0.831423], [1.751296, 7.487387, 1.368941], [1.746681, 5.110068, 2.466996], [6.959925, 5.898402, 4.12137], [6.959479, 3.573424, 3.549347], [5.209001, 4.349871, 12.902197], [6.953003, 5.886515, 11.819846], [1.734957, 7.450507, 11.247823], [1.736033, 5.09931, 10.416541], [6.954574, 6.686184, 9.600503], [6.955171, 4.340433, 8.856808], [1.738202, 5.893207, 8.085435], [6.956679, 7.455702, 7.283758], [6.957311, 5.119506, 6.512385], [1.740308, 6.662724, 5.76869], [1.741249, 4.360629, 4.952652]]}}, {"cell": "Σ5(210) tilt boundary with one Co", "site": "in place of one Ni, 0.0 Å from site 1, with like sites only 2.18 Å apart, 10 neighbours at 2.17–2.63 Å and the next at 3.30, +2.1 µB", "energy_from_the_grain_eV": -0.033, "dft_version": "0.2.0", "k_mesh": [5, 4, 2], "energy_eV": -513661.77442394505, "stress_GPa": [[2.0751, 0.0011, -0.1348], [0.0011, 3.2067, -0.0876], [-0.1348, -0.0876, -0.4761]], "total_site_moment_bohr_magnetons": 73.22, "start_made_by": "relaxation in the learned potential PET-OMat", "start_angstrom": {"symbols": ["Ni", "Ni", "Ni", "Ni", "Ni", "Ni", "Ni", "Ni", "Ni", "Ni", "Ni", "Ni", "Ni", "Ni", "Ni", "Ni", "Ni", "Ni", "Ni", "Ni", "Ni", "Ni", "Ni", "Ni", "Ni", "Ni", "Ni", "Ni", "Ni", "Ni", "Ni", "Ni", "Ni", "Ni", "Ni", "Ni", "Ni", "Ni", "Ni", "Ni", "Ni", "Ni", "Ni", "Ni", "Ni", "Ni", "Ni", "Ni", "Ni", "Ni", "Ni", "Co", "Ni", "Ni", "Ni", "Ni", "Ni", "Ni", "Ni", "Ni", "Ni", "Ni", "Ni", "Ni", "Ni", "Ni", "Ni", "Ni", "Ni", "Ni", "Ni", "Ni", "Ni", "Ni", "Ni", "Ni", "Ni", "Ni", "Ni", "Ni", "Ni", "Ni", "Ni", "Ni", "Ni", "Ni", "Ni", "Ni"], "cell": [[6.9568, 0.0, 0.0], [0.0, 7.777939, 0.0], [-0.028987, 1.490772, 17.769768]], "positions": [[1.727764, 1.980533, 14.005772], [3.465834, 3.54042, 14.549775], [1.725236, 5.078477, 15.404412], [1.724208, 2.772977, 16.23077], [3.46342, 4.305574, 16.927077], [6.94092, 1.997355, 17.746072], [1.739031, 2.051437, 0.84799], [3.49039, 3.603118, 1.378096], [3.485076, 1.225741, 2.468148], [1.742083, 2.009254, 4.125875], [1.745503, 7.459858, 3.553667], [6.948511, 8.242329, 12.908379], [1.734895, 1.99779, 11.825329], [3.474337, 3.562266, 11.253931], [3.475368, 1.210924, 10.421688], [1.737202, 2.79728, 9.606109], [1.737696, 8.229472, 8.861751], [3.477444, 2.003698, 8.090219], [1.738206, 3.565784, 7.288593], [1.738962, 1.230368, 6.516809], [3.479469, 2.773574, 5.774512], [3.480011, 0.472051, 4.958633], [3.465176, 5.866662, 14.005095], [5.206651, 7.428344, 14.541061], [3.464743, 8.965219, 15.401478], [3.464044, 6.662726, 16.222254], [5.20457, 8.189556, 16.920656], [1.714942, 5.884315, 17.760104], [3.490338, 5.932425, 0.829689], [5.228843, 7.496539, 1.371882], [5.219153, 5.11436, 2.468217], [3.481336, 5.897963, 4.138836], [3.480223, 3.574585, 3.557251], [1.732009, 4.35338, 12.908482], [3.474372, 5.887818, 11.824348], [5.21399, 7.451385, 11.253657], [5.214485, 5.10004, 10.421994], [3.476037, 6.686563, 9.605567], [3.476806, 4.339937, 8.86254], [5.216725, 5.892825, 8.091333], [3.47809, 7.45514, 7.288935], [3.478911, 5.118681, 6.520534], [5.220182, 6.661947, 5.774587], [5.22144, 4.359247, 4.957608], [5.202484, 1.980719, 14.005592], [6.944325, 3.538168, 14.538957], [5.204197, 5.07821, 15.404032], [5.203676, 2.772662, 16.230748], [6.941556, 4.304461, 16.929843], [3.462453, 1.993857, 17.744653], [5.240576, 2.050983, 0.847303], [6.968345, 3.613165, 1.375037], [6.964507, 1.218011, 2.471344], [5.220282, 2.009328, 4.125473], [5.215253, 7.46026, 3.553927], [3.469763, 8.241763, 12.907477], [5.213896, 1.997755, 11.82525], [6.952653, 3.562606, 11.253796], [6.953826, 1.211172, 10.421115], [5.214973, 2.797458, 9.606191], [5.215829, 8.229282, 8.861908], [6.955708, 2.003699, 8.091288], [5.218133, 3.565993, 7.288691], [5.218612, 1.230164, 6.516759], [6.957636, 2.772283, 5.772164], [6.958693, 0.470338, 4.955254], [6.943524, 5.8655, 14.005733], [1.725246, 7.428335, 14.54072], [6.943045, 8.967751, 15.400025], [6.942107, 6.662535, 16.226694], [1.722269, 8.189291, 16.920153], [5.209727, 5.883864, 17.759693], [6.967593, 5.926019, 0.850582], [1.751607, 7.495868, 1.371378], [1.752097, 5.115009, 2.468378], [6.959465, 5.898699, 4.124951], [6.958993, 3.57078, 3.538906], [5.207734, 4.352521, 12.908394], [6.953017, 5.886968, 11.825501], [1.734592, 7.451286, 11.253182], [1.736316, 5.09944, 10.422173], [6.954573, 6.686323, 9.605974], [6.955253, 4.340097, 8.862706], [1.737831, 5.892518, 8.091238], [6.956571, 7.455334, 7.288862], [6.957126, 5.118578, 6.517773], [1.738611, 6.661929, 5.774542], [1.738926, 4.35944, 4.957797]]}, "relaxed_by_dft_angstrom": {"symbols": ["Ni", "Ni", "Ni", "Ni", "Ni", "Ni", "Ni", "Ni", "Ni", "Ni", "Ni", "Ni", "Ni", "Ni", "Ni", "Ni", "Ni", "Ni", "Ni", "Ni", "Ni", "Ni", "Ni", "Ni", "Ni", "Ni", "Ni", "Ni", "Ni", "Ni", "Ni", "Ni", "Ni", "Ni", "Ni", "Ni", "Ni", "Ni", "Ni", "Ni", "Ni", "Ni", "Ni", "Ni", "Ni", "Ni", "Ni", "Ni", "Ni", "Ni", "Ni", "Co", "Ni", "Ni", "Ni", "Ni", "Ni", "Ni", "Ni", "Ni", "Ni", "Ni", "Ni", "Ni", "Ni", "Ni", "Ni", "Ni", "Ni", "Ni", "Ni", "Ni", "Ni", "Ni", "Ni", "Ni", "Ni", "Ni", "Ni", "Ni", "Ni", "Ni", "Ni", "Ni", "Ni", "Ni", "Ni", "Ni"], "cell": [[6.9568, 0.0, 0.0], [0.0, 7.777939, 0.0], [-0.028987, 1.490772, 17.769768]], "positions": [[1.727456, 1.979329, 14.006994], [3.465642, 3.537856, 14.545957], [1.7257, 5.076357, 15.404473], [1.725286, 2.770373, 16.232019], [3.463059, 4.30383, 16.924496], [6.94054, 1.99336, 17.746209], [1.743204, 2.045853, 0.850363], [3.490461, 3.60423, 1.377898], [3.485897, 1.223525, 2.471001], [1.740505, 2.014783, 4.12327], [1.746642, 7.465321, 3.55576], [6.948172, 8.241721, 12.909623], [1.735449, 1.998295, 11.825629], [3.474127, 3.560905, 11.254188], [3.475185, 1.21002, 10.422513], [1.736959, 2.797229, 9.605397], [1.737412, 8.229823, 8.862308], [3.477316, 2.004147, 8.08963], [1.737994, 3.566569, 7.287576], [1.738476, 1.231194, 6.515478], [3.479402, 2.773562, 5.773476], [3.480357, 0.474718, 4.959926], [3.465132, 5.866315, 14.005712], [5.205775, 7.425926, 14.540923], [3.464452, 8.963659, 15.40423], [3.463579, 6.66229, 16.222612], [5.20421, 8.187634, 16.920553], [1.715835, 5.881927, 17.761689], [3.489985, 5.931155, 0.828953], [5.229091, 7.491142, 1.373374], [5.215118, 5.122982, 2.469399], [3.481368, 5.904772, 4.135231], [3.481006, 3.575485, 3.555743], [1.731646, 4.353543, 12.908555], [3.474558, 5.886726, 11.824418], [5.213464, 7.450394, 11.254882], [5.214734, 5.098783, 10.422913], [3.476125, 6.686493, 9.605776], [3.476698, 4.340405, 8.862506], [5.216322, 5.892778, 8.090755], [3.478197, 7.456462, 7.289255], [3.47879, 5.11942, 6.51841], [5.220099, 6.66264, 5.774325], [5.218803, 4.361468, 4.956348], [5.202861, 1.979323, 14.006996], [6.94406, 3.536666, 14.5376], [5.203216, 5.076407, 15.404494], [5.201747, 2.770336, 16.23196], [6.94148, 4.295436, 16.923654], [3.462173, 1.992313, 17.748687], [5.236642, 2.045992, 0.850197], [6.968995, 3.604942, 1.364726], [6.964287, 1.216253, 2.47215], [5.222436, 2.014834, 4.123364], [5.215378, 7.465375, 3.555739], [3.469754, 8.242823, 12.908492], [5.21363, 1.998321, 11.82565], [6.95251, 3.56107, 11.255873], [6.953569, 1.210573, 10.421597], [5.215273, 2.797216, 9.605386], [5.215977, 8.229821, 8.862283], [6.95574, 2.004707, 8.089378], [5.218381, 3.566553, 7.287525], [5.219189, 1.231225, 6.515491], [6.957872, 2.775167, 5.767557], [6.958777, 0.473243, 4.955112], [6.943583, 5.865966, 14.007737], [1.725561, 7.42593, 14.540941], [6.942863, 8.965513, 15.400033], [6.941957, 6.661282, 16.2299], [1.721956, 8.187663, 16.920538], [5.208524, 5.881937, 17.761736], [6.968208, 5.932712, 0.85407], [1.751749, 7.490986, 1.373348], [1.756799, 5.122888, 2.469119], [6.959795, 5.903738, 4.126629], [6.95946, 3.580238, 3.534927], [5.207875, 4.3537, 12.908588], [6.952947, 5.887283, 11.826472], [1.734806, 7.450389, 11.254923], [1.735611, 5.098809, 10.422908], [6.954512, 6.686022, 9.605971], [6.955072, 4.340523, 8.862997], [1.738327, 5.892792, 8.090767], [6.956582, 7.455461, 7.288615], [6.95722, 5.118476, 6.516294], [1.738725, 6.662624, 5.774348], [1.741924, 4.361433, 4.956354]]}}, {"cell": "Σ5(210) tilt boundary with one Co", "site": "in place of one Ni, 0.0 Å from site 4, with like sites only 2.48 Å apart, 12 neighbours at 2.36–2.59 Å and the next at 3.38, +2.0 µB", "energy_from_the_grain_eV": -0.02, "dft_version": "0.2.0", "k_mesh": [5, 4, 2], "energy_eV": -513661.76149349625, "stress_GPa": [[2.1265, 0.0004, -0.1353], [0.0004, 3.1928, -0.072], [-0.1353, -0.072, -0.5828]], "total_site_moment_bohr_magnetons": 73.29, "start_made_by": "relaxation in the learned potential PET-OMat", "start_angstrom": {"symbols": ["Ni", "Ni", "Co", "Ni", "Ni", "Ni", "Ni", "Ni", "Ni", "Ni", "Ni", "Ni", "Ni", "Ni", "Ni", "Ni", "Ni", "Ni", "Ni", "Ni", "Ni", "Ni", "Ni", "Ni", "Ni", "Ni", "Ni", "Ni", "Ni", "Ni", "Ni", "Ni", "Ni", "Ni", "Ni", "Ni", "Ni", "Ni", "Ni", "Ni", "Ni", "Ni", "Ni", "Ni", "Ni", "Ni", "Ni", "Ni", "Ni", "Ni", "Ni", "Ni", "Ni", "Ni", "Ni", "Ni", "Ni", "Ni", "Ni", "Ni", "Ni", "Ni", "Ni", "Ni", "Ni", "Ni", "Ni", "Ni", "Ni", "Ni", "Ni", "Ni", "Ni", "Ni", "Ni", "Ni", "Ni", "Ni", "Ni", "Ni", "Ni", "Ni", "Ni", "Ni", "Ni", "Ni", "Ni", "Ni"], "cell": [[6.9568, 0.0, 0.0], [0.0, 7.777939, 0.0], [-0.028987, 1.490772, 17.769768]], "positions": [[1.725773, 1.984584, 14.003844], [3.462474, 3.542055, 14.550948], [1.725213, 5.081578, 15.385518], [1.724874, 2.783308, 16.226757], [3.460661, 4.307881, 16.918109], [6.942788, 2.0031, 17.750954], [1.75065, 2.045535, 0.841623], [3.488874, 3.608417, 1.372287], [3.483363, 1.223252, 2.475363], [1.741667, 2.008215, 4.128974], [1.741497, 7.460323, 3.555537], [6.949188, 8.237854, 12.910867], [1.735005, 1.995668, 11.825386], [3.472746, 3.561589, 11.256005], [3.475849, 1.210356, 10.422761], [1.736982, 2.796691, 9.606594], [1.737494, 8.229267, 8.862398], [3.477432, 2.003278, 8.091098], [1.738932, 3.565599, 7.289369], [1.739383, 1.229772, 6.518282], [3.479639, 2.772925, 5.774113], [3.480226, 0.470546, 4.958825], [3.468188, 5.866031, 14.002875], [5.205066, 7.429816, 14.555605], [3.460712, 8.968208, 15.403695], [3.457803, 6.658702, 16.224929], [5.202627, 8.197735, 16.923536], [1.723323, 5.878964, 17.735718], [3.488482, 5.933783, 0.832411], [5.229469, 7.494808, 1.373729], [5.224522, 5.112634, 2.470206], [3.481962, 5.896883, 4.128366], [3.479657, 3.571525, 3.553072], [1.730196, 4.357732, 12.914625], [3.475065, 5.886792, 11.821605], [5.21368, 7.450785, 11.254045], [5.214307, 5.098372, 10.421518], [3.47619, 6.686368, 9.604764], [3.47666, 4.339513, 8.862818], [5.216457, 5.892408, 8.090957], [3.478047, 7.454797, 7.289134], [3.478995, 5.118202, 6.518277], [5.21858, 6.661525, 5.774626], [5.219261, 4.359169, 4.957196], [5.204776, 1.970314, 14.007909], [6.947736, 3.542384, 14.550931], [5.204067, 5.077669, 15.401194], [5.203224, 2.774931, 16.231099], [6.944528, 4.307547, 16.918808], [3.460947, 2.003521, 17.750556], [5.229625, 2.0455, 0.85066], [6.970544, 3.608889, 1.372699], [6.966316, 1.222013, 2.475289], [5.220431, 2.008405, 4.126662], [5.218946, 7.460491, 3.554427], [3.469185, 8.23814, 12.910451], [5.213647, 1.997458, 11.827603], [6.954086, 3.561596, 11.254894], [6.953224, 1.21022, 10.422755], [5.215056, 2.796526, 9.607336], [5.215882, 8.22902, 8.862268], [6.955553, 2.003512, 8.091331], [5.217214, 3.56588, 7.289745], [5.217987, 1.229665, 6.51794], [6.957223, 2.772865, 5.77431], [6.958248, 0.470382, 4.95829], [6.940304, 5.866511, 14.002526], [1.726437, 7.425371, 14.545219], [6.947242, 8.968557, 15.404491], [6.948498, 6.658679, 16.224803], [1.724516, 8.192656, 16.924408], [5.201912, 5.88766, 17.745166], [6.970452, 5.934206, 0.83237], [1.751755, 7.494665, 1.374955], [1.74658, 5.115919, 2.476507], [6.958635, 5.897247, 4.127655], [6.959175, 3.571842, 3.553277], [5.209252, 4.345585, 12.91105], [6.952237, 5.886174, 11.821436], [1.734843, 7.449931, 11.252746], [1.736359, 5.099349, 10.420899], [6.95431, 6.686318, 9.604825], [6.955232, 4.339623, 8.862822], [1.737934, 5.892377, 8.090284], [6.956429, 7.455044, 7.289088], [6.956839, 5.118356, 6.517914], [1.739969, 6.661407, 5.774677], [1.740925, 4.359403, 4.958264]]}, "relaxed_by_dft_angstrom": {"symbols": ["Ni", "Ni", "Co", "Ni", "Ni", "Ni", "Ni", "Ni", "Ni", "Ni", "Ni", "Ni", "Ni", "Ni", "Ni", "Ni", "Ni", "Ni", "Ni", "Ni", "Ni", "Ni", "Ni", "Ni", "Ni", "Ni", "Ni", "Ni", "Ni", "Ni", "Ni", "Ni", "Ni", "Ni", "Ni", "Ni", "Ni", "Ni", "Ni", "Ni", "Ni", "Ni", "Ni", "Ni", "Ni", "Ni", "Ni", "Ni", "Ni", "Ni", "Ni", "Ni", "Ni", "Ni", "Ni", "Ni", "Ni", "Ni", "Ni", "Ni", "Ni", "Ni", "Ni", "Ni", "Ni", "Ni", "Ni", "Ni", "Ni", "Ni", "Ni", "Ni", "Ni", "Ni", "Ni", "Ni", "Ni", "Ni", "Ni", "Ni", "Ni", "Ni", "Ni", "Ni", "Ni", "Ni", "Ni", "Ni"], "cell": [[6.9568, 0.0, 0.0], [0.0, 7.777939, 0.0], [-0.028987, 1.490772, 17.769768]], "positions": [[1.726042, 1.991183, 14.005726], [3.462378, 3.541259, 14.546469], [1.725319, 5.079764, 15.385258], [1.724384, 2.779176, 16.229557], [3.461067, 4.304728, 16.920017], [6.942206, 1.99918, 17.749471], [1.750817, 2.041293, 0.844147], [3.4915, 3.602362, 1.37436], [3.485536, 1.221627, 2.473429], [1.742252, 2.011676, 4.126741], [1.741713, 7.463484, 3.555339], [6.947628, 8.242053, 12.910271], [1.735382, 1.998173, 11.826259], [3.474714, 3.560408, 11.254837], [3.474997, 1.209657, 10.424343], [1.736846, 2.796903, 9.606487], [1.737465, 8.229429, 8.863664], [3.477257, 2.003961, 8.091613], [1.738961, 3.566516, 7.289438], [1.739606, 1.230232, 6.517818], [3.479664, 2.7737, 5.774546], [3.480468, 0.472889, 4.957973], [3.466336, 5.869903, 14.005169], [5.204884, 7.430796, 14.551273], [3.459392, 8.966147, 15.401568], [3.456787, 6.658729, 16.229025], [5.20234, 8.19644, 16.920267], [1.723078, 5.878348, 17.744566], [3.488335, 5.929968, 0.834383], [5.229789, 7.488558, 1.374137], [5.225102, 5.110685, 2.47124], [3.482283, 5.90071, 4.12698], [3.480187, 3.575152, 3.555065], [1.730561, 4.358825, 12.90273], [3.476152, 5.885805, 11.822541], [5.213277, 7.449803, 11.25505], [5.214344, 5.097749, 10.421852], [3.475802, 6.686362, 9.605889], [3.476537, 4.340206, 8.863365], [5.216478, 5.893355, 8.091259], [3.478173, 7.455968, 7.289527], [3.479117, 5.119139, 6.517778], [5.218581, 6.663204, 5.775243], [5.219527, 4.36199, 4.957106], [5.204304, 1.974615, 14.008586], [6.947392, 3.541141, 14.546343], [5.203734, 5.076705, 15.398914], [5.202775, 2.772542, 16.231126], [6.943594, 4.304728, 16.91989], [3.460557, 1.999106, 17.749514], [5.229119, 2.038602, 0.848662], [6.967882, 3.602261, 1.374266], [6.964543, 1.221889, 2.473392], [5.220602, 2.011613, 4.124973], [5.220305, 7.463057, 3.555297], [3.470332, 8.241851, 12.910301], [5.213705, 1.998796, 11.827238], [6.951939, 3.560477, 11.255005], [6.95374, 1.209685, 10.424361], [5.215324, 2.796113, 9.606424], [5.215871, 8.22951, 8.864051], [6.955725, 2.003943, 8.091582], [5.217357, 3.566693, 7.289811], [5.217997, 1.230383, 6.51774], [6.957512, 2.773735, 5.774543], [6.958622, 0.47295, 4.958039], [6.942536, 5.869801, 14.005119], [1.726578, 7.425673, 14.531183], [6.947991, 8.966173, 15.40148], [6.948851, 6.658768, 16.228896], [1.723899, 8.189973, 16.920778], [5.201401, 5.884795, 17.745186], [6.970166, 5.92985, 0.834188], [1.751227, 7.487782, 1.374091], [1.746455, 5.114579, 2.480778], [6.95899, 5.900639, 4.12713], [6.9602, 3.575158, 3.555035], [5.208809, 4.354199, 12.913359], [6.951254, 5.886063, 11.822497], [1.734945, 7.44968, 11.25693], [1.735913, 5.099576, 10.421294], [6.954759, 6.68638, 9.605843], [6.955172, 4.340215, 8.86337], [1.738123, 5.89326, 8.0902], [6.956557, 7.455932, 7.289515], [6.956873, 5.119146, 6.517833], [1.740213, 6.663062, 5.774545], [1.741133, 4.36176, 4.958774]]}}, {"cell": "Σ5(210) tilt boundary with one Co", "site": "in place of one Ni, 0.0 Å from site 2, 11 neighbours at 2.39–2.54 Å and the next at 3.24, +2.1 µB", "energy_from_the_grain_eV": 0.007, "dft_version": "0.2.0", "k_mesh": [5, 4, 2], "energy_eV": -513661.73445295, "stress_GPa": [[2.1063, 0.0005, -0.136], [0.0005, 3.1755, -0.1145], [-0.136, -0.1145, -0.5584]], "total_site_moment_bohr_magnetons": 73.28, "start_made_by": "relaxation in the learned potential PET-OMat", "start_angstrom": {"symbols": ["Ni", "Ni", "Ni", "Ni", "Ni", "Ni", "Ni", "Ni", "Ni", "Ni", "Ni", "Ni", "Ni", "Ni", "Ni", "Ni", "Ni", "Ni", "Ni", "Ni", "Ni", "Ni", "Ni", "Ni", "Ni", "Ni", "Ni", "Ni", "Ni", "Ni", "Ni", "Co", "Ni", "Ni", "Ni", "Ni", "Ni", "Ni", "Ni", "Ni", "Ni", "Ni", "Ni", "Ni", "Ni", "Ni", "Ni", "Ni", "Ni", "Ni", "Ni", "Ni", "Ni", "Ni", "Ni", "Ni", "Ni", "Ni", "Ni", "Ni", "Ni", "Ni", "Ni", "Ni", "Ni", "Ni", "Ni", "Ni", "Ni", "Ni", "Ni", "Ni", "Ni", "Ni", "Ni", "Ni", "Ni", "Ni", "Ni", "Ni", "Ni", "Ni", "Ni", "Ni", "Ni", "Ni", "Ni", "Ni"], "cell": [[6.9568, 0.0, 0.0], [0.0, 7.777939, 0.0], [-0.028987, 1.490772, 17.769768]], "positions": [[1.725671, 1.978853, 14.004784], [3.466074, 3.539585, 14.543728], [1.726084, 5.078262, 15.402718], [1.725445, 2.772129, 16.227146], [3.463789, 4.30461, 16.921744], [6.941222, 1.999001, 17.746603], [1.752287, 2.044808, 0.834519], [3.490151, 3.601089, 1.376603], [3.484945, 1.215575, 2.469416], [1.744126, 2.00468, 4.127202], [1.753473, 7.450829, 3.551824], [6.94857, 8.241021, 12.908912], [1.734082, 1.998161, 11.824754], [3.474229, 3.561966, 11.258963], [3.475261, 1.211637, 10.42226], [1.737627, 2.79914, 9.605795], [1.738254, 8.230509, 8.864467], [3.477266, 2.005769, 8.09085], [1.740261, 3.568287, 7.287185], [1.74008, 1.229499, 6.519467], [3.479303, 2.774832, 5.775187], [3.479646, 0.468052, 4.962586], [3.465383, 5.8685, 14.006557], [5.20527, 7.428413, 14.545128], [3.464965, 8.965704, 15.40035], [3.464302, 6.661132, 16.231213], [5.202371, 8.192596, 16.92213], [1.723877, 5.888913, 17.753205], [3.490626, 5.935158, 0.844831], [5.233339, 7.499116, 1.371391], [5.217776, 5.116539, 2.480074], [3.48072, 5.891718, 4.132631], [3.480155, 3.577987, 3.558631], [1.729341, 4.35405, 12.908865], [3.474236, 5.887177, 11.825998], [5.213756, 7.451194, 11.254999], [5.213733, 5.100454, 10.421414], [3.475881, 6.686241, 9.60733], [3.476655, 4.340738, 8.863586], [5.214142, 5.894065, 8.089396], [3.477822, 7.45706, 7.29245], [3.478661, 5.125709, 6.49838], [5.217564, 6.661838, 5.773693], [5.222204, 4.362157, 4.955155], [5.205, 1.979092, 14.00472], [6.944451, 3.539913, 14.545047], [5.203779, 5.078116, 15.402544], [5.203019, 2.771947, 16.227464], [6.941965, 4.304855, 16.921002], [3.462757, 1.998083, 17.747613], [5.228428, 2.045141, 0.834947], [6.969594, 3.601742, 1.374137], [6.964919, 1.228939, 2.47102], [5.217723, 2.004382, 4.126778], [5.206455, 7.45026, 3.551821], [3.46979, 8.242163, 12.908253], [5.214484, 1.998118, 11.824736], [6.95257, 3.563178, 11.251656], [6.953698, 1.211083, 10.4218], [5.214271, 2.799297, 9.605908], [5.214965, 8.2303, 8.864603], [6.955547, 2.005602, 8.091819], [5.215713, 3.568468, 7.287314], [5.217106, 1.229279, 6.519447], [6.95732, 2.765736, 5.775565], [6.95834, 0.465682, 4.953681], [6.94368, 5.868685, 14.006722], [1.726912, 7.42834, 14.54491], [6.943235, 8.965898, 15.401223], [6.942248, 6.661092, 16.231304], [1.724903, 8.192395, 16.921622], [5.20161, 5.888431, 17.753679], [6.968227, 5.931754, 0.843028], [1.74793, 7.498216, 1.37094], [1.753154, 5.117777, 2.479959], [6.95942, 5.899198, 4.122365], [6.958381, 3.568204, 3.554457], [5.2105, 4.353227, 12.908781], [6.95292, 5.886546, 11.825583], [1.734628, 7.45111, 11.254503], [1.736818, 5.099846, 10.421568], [6.954445, 6.686173, 9.606163], [6.955099, 4.341761, 8.860759], [1.740027, 5.893728, 8.089212], [6.956422, 7.458456, 7.293817], [6.956938, 5.119971, 6.516373], [1.740693, 6.661683, 5.773456], [1.737515, 4.361737, 4.955433]]}, "relaxed_by_dft_angstrom": {"symbols": ["Ni", "Ni", "Ni", "Ni", "Ni", "Ni", "Ni", "Ni", "Ni", "Ni", "Ni", "Ni", "Ni", "Ni", "Ni", "Ni", "Ni", "Ni", "Ni", "Ni", "Ni", "Ni", "Ni", "Ni", "Ni", "Ni", "Ni", "Ni", "Ni", "Ni", "Ni", "Co", "Ni", "Ni", "Ni", "Ni", "Ni", "Ni", "Ni", "Ni", "Ni", "Ni", "Ni", "Ni", "Ni", "Ni", "Ni", "Ni", "Ni", "Ni", "Ni", "Ni", "Ni", "Ni", "Ni", "Ni", "Ni", "Ni", "Ni", "Ni", "Ni", "Ni", "Ni", "Ni", "Ni", "Ni", "Ni", "Ni", "Ni", "Ni", "Ni", "Ni", "Ni", "Ni", "Ni", "Ni", "Ni", "Ni", "Ni", "Ni", "Ni", "Ni", "Ni", "Ni", "Ni", "Ni", "Ni", "Ni"], "cell": [[6.9568, 0.0, 0.0], [0.0, 7.777939, 0.0], [-0.028987, 1.490772, 17.769768]], "positions": [[1.72596, 1.97932, 14.006479], [3.465705, 3.538716, 14.5424], [1.725894, 5.075849, 15.40174], [1.724682, 2.769937, 16.230302], [3.4631, 4.301764, 16.921218], [6.940589, 1.996141, 17.749167], [1.752595, 2.040798, 0.838912], [3.490589, 3.595531, 1.376259], [3.48594, 1.205329, 2.468241], [1.743031, 2.012591, 4.126339], [1.740233, 7.46409, 3.557006], [6.948176, 8.241658, 12.909141], [1.733797, 1.997395, 11.825752], [3.474057, 3.560299, 11.260441], [3.475137, 1.210387, 10.422858], [1.736508, 2.798542, 9.605953], [1.737475, 8.230916, 8.8638], [3.477258, 2.007941, 8.091539], [1.741683, 3.570828, 7.287642], [1.740925, 1.232659, 6.51789], [3.479389, 2.777697, 5.774966], [3.480359, 0.475562, 4.958724], [3.465174, 5.86939, 14.00701], [5.204959, 7.427175, 14.543635], [3.464488, 8.964039, 15.400663], [3.463513, 6.659145, 16.23269], [5.201217, 8.190852, 16.920727], [1.723023, 5.885067, 17.752666], [3.489892, 5.929918, 0.847796], [5.233899, 7.489451, 1.374186], [5.230482, 5.109811, 2.470749], [3.481695, 5.908026, 4.088242], [3.481023, 3.570107, 3.554971], [1.729557, 4.35388, 12.909238], [3.474502, 5.885453, 11.826111], [5.213175, 7.450005, 11.25541], [5.215024, 5.099078, 10.422825], [3.476082, 6.685496, 9.60724], [3.47662, 4.339601, 8.871816], [5.21335, 5.89405, 8.089488], [3.478144, 7.461068, 7.292952], [3.478877, 5.125954, 6.507138], [5.213084, 6.664073, 5.775289], [5.213546, 4.368481, 4.954344], [5.20446, 1.979265, 14.006461], [6.944086, 3.538258, 14.543739], [5.203126, 5.075876, 15.401725], [5.202485, 2.76994, 16.230225], [6.941527, 4.301991, 16.920137], [3.462188, 1.994306, 17.750655], [5.227416, 2.040696, 0.838665], [6.968668, 3.595672, 1.374835], [6.964127, 1.228285, 2.471805], [5.219886, 2.012702, 4.126445], [5.221871, 7.464245, 3.557027], [3.469798, 8.243197, 12.908086], [5.215209, 1.997476, 11.825746], [6.952511, 3.561918, 11.254213], [6.953524, 1.210096, 10.421827], [5.215636, 2.798533, 9.605936], [5.215806, 8.230932, 8.863801], [6.9557, 2.006705, 8.090307], [5.214669, 3.5708, 7.287649], [5.216683, 1.232692, 6.517932], [6.957831, 2.77401, 5.775427], [6.958764, 0.473654, 4.961706], [6.943647, 5.867746, 14.007593], [1.726415, 7.42723, 14.543669], [6.942929, 8.964514, 15.401676], [6.942017, 6.658863, 16.231134], [1.724984, 8.190836, 16.92086], [5.201271, 5.885162, 17.752477], [6.968395, 5.928027, 0.837806], [1.74696, 7.489583, 1.374233], [1.74116, 5.109596, 2.470665], [6.959856, 5.901187, 4.131156], [6.959558, 3.576228, 3.557555], [5.210033, 4.353974, 12.909262], [6.952897, 5.887833, 11.826191], [1.735005, 7.449996, 11.255427], [1.73525, 5.099112, 10.4228], [6.954467, 6.685984, 9.605227], [6.955054, 4.342258, 8.860516], [1.741262, 5.894066, 8.089427], [6.956549, 7.459061, 7.292493], [6.957211, 5.121269, 6.515831], [1.745718, 6.664046, 5.775164], [1.74721, 4.368461, 4.954382]]}}, {"cell": "Σ5(210) tilt boundary with one Co", "site": "interstitial, 11 neighbours at 2.17–2.85 Å and the next at 3.50, +2.0 µB", "energy_from_the_grain_eV": 0.494, "dft_version": "0.2.0", "k_mesh": [5, 4, 2], "energy_eV": -519506.44496353995, "stress_GPa": [[0.0055, -0.001, -0.143], [-0.001, 1.0497, -0.0628], [-0.143, -0.0628, -3.4628]], "total_site_moment_bohr_magnetons": 73.33, "start_made_by": "relaxation in the learned potential PET-OMat", "start_angstrom": {"symbols": ["Ni", "Ni", "Ni", "Ni", "Ni", "Ni", "Ni", "Ni", "Ni", "Ni", "Ni", "Ni", "Ni", "Ni", "Ni", "Ni", "Ni", "Ni", "Ni", "Ni", "Ni", "Ni", "Ni", "Ni", "Ni", "Ni", "Ni", "Ni", "Ni", "Ni", "Ni", "Ni", "Ni", "Ni", "Ni", "Ni", "Ni", "Ni", "Ni", "Ni", "Ni", "Ni", "Ni", "Ni", "Ni", "Ni", "Ni", "Ni", "Ni", "Ni", "Ni", "Ni", "Ni", "Ni", "Ni", "Ni", "Ni", "Ni", "Ni", "Ni", "Ni", "Ni", "Ni", "Ni", "Ni", "Ni", "Ni", "Ni", "Ni", "Ni", "Ni", "Ni", "Ni", "Ni", "Ni", "Ni", "Ni", "Ni", "Ni", "Ni", "Ni", "Ni", "Ni", "Ni", "Ni", "Ni", "Ni", "Ni", "Co"], "cell": [[6.9568, 0.0, 0.0], [0.0, 7.777939, 0.0], [-0.028987, 1.490772, 17.769768]], "positions": [[1.724969, 1.948876, 13.949494], [3.462401, 3.525197, 14.499076], [1.724813, 5.074039, 15.383842], [1.724745, 2.75695, 16.122094], [3.477646, 4.310616, 16.861914], [6.930361, 1.9931, 17.693188], [1.751787, 2.002087, 0.58459], [3.586357, 3.637966, 1.330394], [3.482962, 1.256607, 2.477106], [1.739555, 1.90413, 4.397003], [1.741149, 7.469885, 3.568838], [6.942896, 8.211071, 12.898902], [1.735949, 1.950913, 11.794748], [3.474759, 3.515567, 11.262961], [3.481545, 1.16147, 10.435047], [1.737365, 2.760506, 9.608317], [1.737819, 8.177113, 8.923315], [3.479082, 1.962806, 8.127159], [1.739604, 3.529519, 7.294009], [1.739528, 1.170504, 6.628652], [3.499006, 2.745373, 5.825726], [3.492893, 0.419119, 5.018565], [3.455415, 5.860726, 13.989078], [5.204578, 7.412677, 14.527311], [3.460771, 8.956851, 15.362446], [3.441048, 6.668793, 16.196866], [5.20188, 8.20636, 16.887116], [1.722576, 5.901697, 17.757194], [3.503163, 5.96614, 0.791575], [5.229435, 7.520476, 1.362902], [5.225773, 5.17124, 2.447726], [3.494326, 5.889116, 4.15683], [3.669885, 3.573568, 3.582649], [1.730587, 4.330126, 12.893319], [3.47953, 5.833956, 11.821019], [5.213584, 7.401194, 11.273201], [5.214984, 5.05313, 10.424473], [3.480068, 6.639408, 9.624893], [3.471534, 4.30072, 8.879914], [5.216915, 5.850145, 8.104164], [3.47605, 7.410675, 7.330784], [3.449987, 5.090135, 6.54536], [5.218869, 6.647605, 5.807411], [5.221009, 4.377765, 5.088501], [5.203868, 1.960876, 13.983359], [6.947113, 3.525232, 14.499507], [5.203105, 5.072664, 15.353071], [5.202782, 2.770156, 16.177448], [6.926593, 4.310638, 16.862079], [3.472639, 1.992512, 17.692731], [5.228872, 2.034081, 0.768088], [6.869271, 3.639918, 1.329328], [6.966697, 1.2562, 2.477875], [5.220615, 1.933264, 4.224442], [5.219786, 7.444375, 3.556652], [3.474981, 8.211436, 12.89892], [5.213873, 1.95301, 11.81914], [6.952842, 3.515367, 11.263143], [6.948412, 1.161391, 10.435472], [5.215634, 2.757637, 9.622024], [5.216323, 8.181056, 8.895059], [6.954656, 1.962655, 8.127673], [5.217568, 3.534875, 7.336598], [5.218064, 1.188958, 6.581831], [6.938437, 2.745305, 5.827234], [6.945727, 0.41815, 5.019222], [6.951432, 5.860387, 13.989057], [1.72584, 7.418656, 14.522491], [6.945814, 8.956946, 15.362988], [6.963633, 6.66843, 16.197063], [1.723647, 8.203378, 16.903878], [5.200534, 5.922411, 17.647782], [6.954942, 5.966682, 0.790806], [1.751024, 7.535227, 1.359755], [1.746842, 5.311572, 2.445668], [6.947528, 5.887892, 4.156464], [6.7751, 3.569979, 3.58233], [5.209226, 4.329153, 12.894106], [6.948338, 5.834033, 11.820992], [1.735266, 7.396722, 11.285295], [1.736515, 5.055384, 10.432096], [6.951277, 6.639408, 9.624883], [6.961208, 4.300697, 8.879896], [1.738771, 5.856374, 8.116042], [6.95938, 7.410639, 7.330953], [6.98731, 5.090449, 6.545891], [1.740674, 6.626095, 5.786798], [1.742017, 4.319655, 4.900971], [1.746559, 3.02122, 2.526078]]}, "relaxed_by_dft_angstrom": {"symbols": ["Ni", "Ni", "Ni", "Ni", "Ni", "Ni", "Ni", "Ni", "Ni", "Ni", "Ni", "Ni", "Ni", "Ni", "Ni", "Ni", "Ni", "Ni", "Ni", "Ni", "Ni", "Ni", "Ni", "Ni", "Ni", "Ni", "Ni", "Ni", "Ni", "Ni", "Ni", "Ni", "Ni", "Ni", "Ni", "Ni", "Ni", "Ni", "Ni", "Ni", "Ni", "Ni", "Ni", "Ni", "Ni", "Ni", "Ni", "Ni", "Ni", "Ni", "Ni", "Ni", "Ni", "Ni", "Ni", "Ni", "Ni", "Ni", "Ni", "Ni", "Ni", "Ni", "Ni", "Ni", "Ni", "Ni", "Ni", "Ni", "Ni", "Ni", "Ni", "Ni", "Ni", "Ni", "Ni", "Ni", "Ni", "Ni", "Ni", "Ni", "Ni", "Ni", "Ni", "Ni", "Ni", "Ni", "Ni", "Ni", "Co"], "cell": [[6.9568, 0.0, 0.0], [0.0, 7.777939, 0.0], [-0.028987, 1.490772, 17.769768]], "positions": [[1.725665, 1.951705, 13.955928], [3.46262, 3.522926, 14.500307], [1.724853, 5.069792, 15.381732], [1.724226, 2.753671, 16.131374], [3.475292, 4.30208, 16.862137], [6.932955, 1.985788, 17.69598], [1.751919, 1.99402, 0.603015], [3.610259, 3.626173, 1.328543], [3.497292, 1.242042, 2.474588], [1.741003, 1.929688, 4.360521], [1.742047, 7.471781, 3.569973], [6.942731, 8.212957, 12.898413], [1.735737, 1.95312, 11.800665], [3.474794, 3.516027, 11.26635], [3.480144, 1.162165, 10.434385], [1.737247, 2.758241, 9.611767], [1.737649, 8.178178, 8.916348], [3.477173, 1.964105, 8.123949], [1.739461, 3.533566, 7.301843], [1.73974, 1.175303, 6.612267], [3.494963, 2.745875, 5.826806], [3.489276, 0.43225, 5.013048], [3.457053, 5.86087, 13.989205], [5.204547, 7.411762, 14.52647], [3.461662, 8.953503, 15.364762], [3.437187, 6.662517, 16.198923], [5.201914, 8.199532, 16.886622], [1.722362, 5.891947, 17.765338], [3.503922, 5.961156, 0.793722], [5.229381, 7.506504, 1.363435], [5.225014, 5.152246, 2.456668], [3.49489, 5.902387, 4.160988], [3.652052, 3.578391, 3.592399], [1.730609, 4.333065, 12.894719], [3.478048, 5.83777, 11.820634], [5.213389, 7.402317, 11.270974], [5.214589, 5.052993, 10.426896], [3.478662, 6.640647, 9.622033], [3.473607, 4.300315, 8.883925], [5.216899, 5.853064, 8.105684], [3.476118, 7.414653, 7.325589], [3.454371, 5.090191, 6.549291], [5.219102, 6.649854, 5.805241], [5.220795, 4.381576, 5.082128], [5.204046, 1.960819, 13.985167], [6.946868, 3.522935, 14.500297], [5.203322, 5.070075, 15.353376], [5.202717, 2.764633, 16.17893], [6.92882, 4.302268, 16.862378], [3.469684, 1.985439, 17.695517], [5.229145, 2.025524, 0.760139], [6.845509, 3.628114, 1.327832], [6.952897, 1.241295, 2.476866], [5.220751, 1.956159, 4.214518], [5.220344, 7.450063, 3.558353], [3.475105, 8.213252, 12.898305], [5.213973, 1.952937, 11.820108], [6.952234, 3.515955, 11.266383], [6.949075, 1.162113, 10.434542], [5.215608, 2.756587, 9.622275], [5.216128, 8.183505, 8.891255], [6.956389, 1.964088, 8.124078], [5.217753, 3.536571, 7.333692], [5.21815, 1.190923, 6.575286], [6.942846, 2.745667, 5.827142], [6.949949, 0.431731, 5.013423], [6.950784, 5.86084, 13.989252], [1.726074, 7.415925, 14.519859], [6.945129, 8.953427, 15.364849], [6.967098, 6.66229, 16.199159], [1.723444, 8.195574, 16.902035], [5.200182, 5.920201, 17.637511], [6.953866, 5.961707, 0.793458], [1.751176, 7.515755, 1.362522], [1.747197, 5.314035, 2.456651], [6.947264, 5.901877, 4.159957], [6.792268, 3.576267, 3.591676], [5.209087, 4.333028, 12.8939], [6.949708, 5.837689, 11.820618], [1.734946, 7.400083, 11.280526], [1.736209, 5.055148, 10.433114], [6.952531, 6.640629, 9.622097], [6.958861, 4.300319, 8.883978], [1.738598, 5.856813, 8.114576], [6.959204, 7.414681, 7.325746], [6.982942, 5.090394, 6.549557], [1.740637, 6.629847, 5.790774], [1.741742, 4.335544, 4.923674], [1.746417, 3.045624, 2.501915]]}}, {"cell": "clean Σ9(221) tilt boundary", "dft_version": "0.2.0", "k_mesh": [5, 5, 2], "energy_eV": -561138.5082560682, "stress_GPa": [[1.4584, -0.0, 0.0], [-0.0, -0.1694, -0.0], [0.0, -0.0, -0.5328]], "total_site_moment_bohr_magnetons": 76.3, "start_made_by": "relaxation in the learned potential PET-OMat", "start_angstrom": {"symbols": ["Ni", "Ni", "Ni", "Ni", "Ni", "Ni", "Ni", "Ni", "Ni", "Ni", "Ni", "Ni", "Ni", "Ni", "Ni", "Ni", "Ni", "Ni", "Ni", "Ni", "Ni", "Ni", "Ni", "Ni", "Ni", "Ni", "Ni", "Ni", "Ni", "Ni", "Ni", "Ni", "Ni", "Ni", "Ni", "Ni", "Ni", "Ni", "Ni", "Ni", "Ni", "Ni", "Ni", "Ni", "Ni", "Ni", "Ni", "Ni", "Ni", "Ni", "Ni", "Ni", "Ni", "Ni", "Ni", "Ni", "Ni", "Ni", "Ni", "Ni", "Ni", "Ni", "Ni", "Ni", "Ni", "Ni", "Ni", "Ni", "Ni", "Ni", "Ni", "Ni", "Ni", "Ni", "Ni", "Ni", "Ni", "Ni", "Ni", "Ni", "Ni", "Ni", "Ni", "Ni", "Ni", "Ni", "Ni", "Ni", "Ni", "Ni", "Ni", "Ni", "Ni", "Ni", "Ni", "Ni"], "cell": [[7.378801, -0.0, -0.0], [0.0, 7.378801, -0.0], [0.0, 0.0, 19.057389]], "positions": [[3.07473, 4.954453, 14.376013], [4.304531, 1.265053, 15.427289], [3.07473, 3.251976, 15.909833], [4.304531, 5.379614, 16.408877], [3.07473, 7.372618, 17.054974], [4.304531, 2.057032, 17.678856], [3.07473, 4.133414, 18.191449], [4.304531, 6.157367, 18.790021], [0.61513, 0.814702, 0.331964], [1.84493, 2.904012, 0.885254], [0.61513, 4.940148, 1.484586], [1.84493, 6.964101, 2.083158], [0.61513, 1.661682, 2.595752], [1.84493, 3.724896, 3.219634], [0.61513, 5.717901, 3.86573], [1.84493, 0.466738, 4.364774], [1.84493, 6.941376, 13.893469], [3.07473, 1.690213, 13.394425], [1.84493, 3.683218, 12.748328], [3.07473, 5.746432, 12.124446], [1.84493, 0.444014, 11.611853], [3.07473, 2.467966, 11.013281], [1.84493, 4.504102, 10.413949], [3.07473, 6.593412, 9.860659], [1.84493, 1.250748, 9.261327], [3.07473, 3.2747, 8.662755], [1.84493, 5.351082, 8.150161], [3.07473, 0.035496, 7.526279], [1.84493, 2.0285, 6.880183], [3.07473, 4.156139, 6.381139], [1.84493, 6.143061, 5.898594], [3.07473, 2.453661, 4.847318], [5.534331, 4.954453, 14.376013], [6.764131, 1.265053, 15.427289], [5.534331, 3.251976, 15.909833], [6.764131, 5.379614, 16.408877], [5.534331, 7.372618, 17.054974], [6.764131, 2.057032, 17.678856], [5.534331, 4.133414, 18.191449], [6.764131, 6.157367, 18.790021], [3.07473, 0.814702, 0.331964], [4.304531, 2.904012, 0.885254], [3.07473, 4.940148, 1.484586], [4.304531, 6.964101, 2.083158], [3.07473, 1.661682, 2.595752], [4.304531, 3.724896, 3.219634], [3.07473, 5.717901, 3.86573], [4.304531, 0.466738, 4.364774], [4.304531, 6.941376, 13.893469], [5.534331, 1.690213, 13.394425], [4.304531, 3.683218, 12.748328], [5.534331, 5.746432, 12.124446], [4.304531, 0.444014, 11.611853], [5.534331, 2.467966, 11.013281], [4.304531, 4.504102, 10.413949], [5.534331, 6.593412, 9.860659], [4.304531, 1.250748, 9.261327], [5.534331, 3.2747, 8.662755], [4.304531, 5.351082, 8.150161], [5.534331, 0.035496, 7.526279], [4.304531, 2.0285, 6.880183], [5.534331, 4.156139, 6.381139], [4.304531, 6.143061, 5.898594], [5.534331, 2.453661, 4.847318], [0.61513, 4.954453, 14.376013], [1.84493, 1.265053, 15.427289], [0.61513, 3.251976, 15.909833], [1.84493, 5.379614, 16.408877], [0.61513, 7.372618, 17.054974], [1.84493, 2.057032, 17.678856], [0.61513, 4.133414, 18.191449], [1.84493, 6.157367, 18.790021], [5.534331, 0.814702, 0.331964], [6.764131, 2.904012, 0.885254], [5.534331, 4.940148, 1.484586], [6.764131, 6.964101, 2.083158], [5.534331, 1.661682, 2.595752], [6.764131, 3.724896, 3.219634], [5.534331, 5.717901, 3.86573], [6.764131, 0.466738, 4.364774], [6.764131, 6.941376, 13.893469], [0.61513, 1.690213, 13.394425], [6.764131, 3.683218, 12.748328], [0.61513, 5.746432, 12.124446], [6.764131, 0.444014, 11.611853], [0.61513, 2.467966, 11.013281], [6.764131, 4.504102, 10.413949], [0.61513, 6.593412, 9.860659], [6.764131, 1.250748, 9.261327], [0.61513, 3.2747, 8.662755], [6.764131, 5.351082, 8.150161], [0.61513, 0.035496, 7.526279], [6.764131, 2.0285, 6.880183], [0.61513, 4.156139, 6.381139], [6.764131, 6.143061, 5.898594], [0.61513, 2.453661, 4.847318]]}, "relaxed_by_dft_angstrom": {"symbols": ["Ni", "Ni", "Ni", "Ni", "Ni", "Ni", "Ni", "Ni", "Ni", "Ni", "Ni", "Ni", "Ni", "Ni", "Ni", "Ni", "Ni", "Ni", "Ni", "Ni", "Ni", "Ni", "Ni", "Ni", "Ni", "Ni", "Ni", "Ni", "Ni", "Ni", "Ni", "Ni", "Ni", "Ni", "Ni", "Ni", "Ni", "Ni", "Ni", "Ni", "Ni", "Ni", "Ni", "Ni", "Ni", "Ni", "Ni", "Ni", "Ni", "Ni", "Ni", "Ni", "Ni", "Ni", "Ni", "Ni", "Ni", "Ni", "Ni", "Ni", "Ni", "Ni", "Ni", "Ni", "Ni", "Ni", "Ni", "Ni", "Ni", "Ni", "Ni", "Ni", "Ni", "Ni", "Ni", "Ni", "Ni", "Ni", "Ni", "Ni", "Ni", "Ni", "Ni", "Ni", "Ni", "Ni", "Ni", "Ni", "Ni", "Ni", "Ni", "Ni", "Ni", "Ni", "Ni", "Ni"], "cell": [[7.378801, 0.0, 0.0], [0.0, 7.378801, 0.0], [0.0, 0.0, 19.057389]], "positions": [[3.07473, 4.957067, 14.374823], [4.304531, 1.267666, 15.428479], [3.07473, 3.258985, 15.918489], [4.304531, 5.375549, 16.419784], [3.07473, 7.376169, 17.06123], [4.304531, 2.056796, 17.678115], [3.07473, 4.130511, 18.196071], [4.304531, 6.160526, 18.795124], [0.61513, 0.817953, 0.330651], [1.84493, 2.90076, 0.886568], [0.61513, 4.936989, 1.479484], [1.84493, 6.967003, 2.078536], [0.61513, 1.661918, 2.596492], [1.84493, 3.721346, 3.213377], [0.61513, 5.721965, 3.854824], [1.84493, 0.459728, 4.356119], [1.84493, 6.948386, 13.884813], [3.07473, 1.686149, 13.383518], [1.84493, 3.686769, 12.742072], [3.07473, 5.746197, 12.125187], [1.84493, 0.441111, 11.607231], [3.07473, 2.471125, 11.008178], [1.84493, 4.507354, 10.415262], [3.07473, 6.590161, 9.859345], [1.84493, 1.247589, 9.266429], [3.07473, 3.277603, 8.667377], [1.84493, 5.351318, 8.149421], [3.07473, 0.031945, 7.532536], [1.84493, 2.032565, 6.891089], [3.07473, 4.149129, 6.389794], [1.84493, 6.140448, 5.899784], [3.07473, 2.451047, 4.846129], [5.534331, 4.957067, 14.374823], [6.764131, 1.267666, 15.428479], [5.534331, 3.258985, 15.918489], [6.764131, 5.375549, 16.419784], [5.534331, 7.376169, 17.06123], [6.764131, 2.056796, 17.678115], [5.534331, 4.130511, 18.196071], [6.764131, 6.160526, 18.795124], [3.07473, 0.817953, 0.330651], [4.304531, 2.90076, 0.886568], [3.07473, 4.936989, 1.479484], [4.304531, 6.967003, 2.078536], [3.07473, 1.661918, 2.596492], [4.304531, 3.721346, 3.213377], [3.07473, 5.721965, 3.854824], [4.304531, 0.459728, 4.356119], [4.304531, 6.948386, 13.884813], [5.534331, 1.686149, 13.383518], [4.304531, 3.686769, 12.742072], [5.534331, 5.746197, 12.125187], [4.304531, 0.441111, 11.607231], [5.534331, 2.471125, 11.008178], [4.304531, 4.507354, 10.415262], [5.534331, 6.590161, 9.859345], [4.304531, 1.247589, 9.266429], [5.534331, 3.277603, 8.667377], [4.304531, 5.351318, 8.149421], [5.534331, 0.031945, 7.532536], [4.304531, 2.032565, 6.891089], [5.534331, 4.149129, 6.389794], [4.304531, 6.140448, 5.899784], [5.534331, 2.451047, 4.846129], [0.61513, 4.957067, 14.374823], [1.84493, 1.267666, 15.428479], [0.61513, 3.258985, 15.918489], [1.84493, 5.375549, 16.419784], [0.61513, 7.376169, 17.06123], [1.84493, 2.056796, 17.678115], [0.61513, 4.130511, 18.196071], [1.84493, 6.160526, 18.795124], [5.534331, 0.817953, 0.330651], [6.764131, 2.90076, 0.886568], [5.534331, 4.936989, 1.479484], [6.764131, 6.967003, 2.078536], [5.534331, 1.661918, 2.596492], [6.764131, 3.721346, 3.213377], [5.534331, 5.721965, 3.854824], [6.764131, 0.459728, 4.356119], [6.764131, 6.948386, 13.884813], [0.61513, 1.686149, 13.383518], [6.764131, 3.686769, 12.742072], [0.61513, 5.746197, 12.125187], [6.764131, 0.441111, 11.607231], [0.61513, 2.471125, 11.008178], [6.764131, 4.507354, 10.415262], [0.61513, 6.590161, 9.859345], [6.764131, 1.247589, 9.266429], [0.61513, 3.277603, 8.667377], [6.764131, 5.351318, 8.149421], [0.61513, 0.031945, 7.532536], [6.764131, 2.032565, 6.891089], [0.61513, 4.149129, 6.389794], [6.764131, 6.140448, 5.899784], [0.61513, 2.451047, 4.846129]]}}, {"cell": "Σ9(221) tilt boundary with one Co", "site": "in place of one Ni, 0.0 Å from site 6, with like sites only 2.45 Å apart, 12 neighbours at 2.43–2.49 Å and the next at 3.44, +2.0 µB", "energy_from_the_grain_eV": -0.02, "dft_version": "0.2.0", "k_mesh": [5, 5, 2], "energy_eV": -560424.8012711556, "stress_GPa": [[1.4221, -0.0, -0.0], [-0.0, -0.1954, 0.0218], [-0.0, 0.0218, -0.5234]], "total_site_moment_bohr_magnetons": 77.48, "start_made_by": "relaxation in the learned potential PET-OMat", "start_angstrom": {"symbols": ["Ni", "Ni", "Ni", "Ni", "Ni", "Ni", "Ni", "Ni", "Ni", "Ni", "Ni", "Ni", "Ni", "Ni", "Ni", "Ni", "Ni", "Ni", "Ni", "Ni", "Ni", "Ni", "Ni", "Ni", "Ni", "Ni", "Ni", "Ni", "Ni", "Ni", "Ni", "Ni", "Ni", "Ni", "Ni", "Ni", "Ni", "Ni", "Ni", "Ni", "Ni", "Ni", "Ni", "Ni", "Ni", "Ni", "Ni", "Ni", "Ni", "Ni", "Ni", "Ni", "Co", "Ni", "Ni", "Ni", "Ni", "Ni", "Ni", "Ni", "Ni", "Ni", "Ni", "Ni", "Ni", "Ni", "Ni", "Ni", "Ni", "Ni", "Ni", "Ni", "Ni", "Ni", "Ni", "Ni", "Ni", "Ni", "Ni", "Ni", "Ni", "Ni", "Ni", "Ni", "Ni", "Ni", "Ni", "Ni", "Ni", "Ni", "Ni", "Ni", "Ni", "Ni", "Ni", "Ni"], "cell": [[7.378801, 0.0, 0.0], [0.0, 7.378801, 0.0], [0.0, 0.0, 19.057389]], "positions": [[3.076712, 4.958081, 14.378605], [4.305475, 1.274535, 15.432683], [3.075095, 3.264133, 15.925871], [4.305475, 5.37805, 16.426246], [3.076314, 7.381034, 17.063969], [4.305475, 2.061946, 17.683387], [3.075219, 4.135903, 18.20211], [4.305475, 6.166481, 18.799379], [0.616074, 0.82343, 0.335798], [1.845846, 2.906237, 0.891502], [0.616074, 4.943332, 1.483175], [1.845803, 6.97312, 2.083464], [0.616074, 1.667453, 2.601552], [1.845862, 3.727967, 3.216786], [0.616074, 5.728944, 3.858346], [1.84589, 0.46547, 4.363257], [1.845394, 6.948745, 13.896138], [3.078246, 1.688377, 13.38097], [1.843579, 3.685557, 12.744872], [3.078004, 5.752237, 12.129519], [1.856181, 0.442045, 11.612839], [3.078787, 2.466811, 11.014472], [1.844763, 4.514976, 10.420152], [3.07971, 6.597487, 9.870072], [1.844307, 1.250546, 9.268814], [3.075562, 3.278688, 8.673689], [1.844024, 5.352388, 8.152843], [3.07597, 0.033549, 7.53914], [1.846383, 2.033306, 6.894368], [3.076036, 4.151078, 6.398176], [1.846377, 6.141569, 5.904001], [3.075001, 2.459005, 4.849215], [5.534238, 4.958081, 14.378605], [6.765028, 1.273543, 15.432816], [5.535855, 3.264133, 15.925871], [6.764952, 5.381802, 16.422395], [5.534635, 7.381034, 17.063969], [6.765051, 2.061374, 17.683342], [5.53573, 4.135903, 18.20211], [6.764971, 6.166625, 18.798901], [3.075776, 0.823389, 0.335461], [4.305475, 2.906166, 0.891845], [3.075663, 4.943553, 1.483511], [4.305475, 6.973451, 2.083875], [3.075664, 1.667367, 2.601715], [4.305475, 3.727996, 3.216853], [3.075969, 5.729095, 3.858711], [4.305475, 0.466172, 4.364874], [4.305475, 6.955746, 13.882822], [5.532703, 1.688377, 13.38097], [4.305475, 3.692033, 12.745622], [5.532945, 5.752237, 12.129519], [4.305475, 0.443333, 11.621422], [5.532162, 2.466811, 11.014472], [4.305475, 4.506553, 10.42116], [5.531239, 6.597487, 9.870072], [4.305475, 1.248551, 9.276607], [5.535388, 3.278688, 8.673689], [4.305475, 5.354375, 8.158049], [5.534979, 0.033549, 7.53914], [4.305475, 2.034111, 6.890554], [5.534914, 4.151078, 6.398176], [4.305475, 6.141698, 5.905598], [5.535948, 2.459005, 4.849215], [0.616074, 4.955561, 14.378237], [1.845922, 1.273543, 15.432816], [0.616074, 3.263309, 15.925932], [1.845997, 5.381802, 16.422395], [0.616074, 7.380911, 17.065811], [1.845898, 2.061374, 17.683342], [0.616074, 4.136292, 18.200776], [1.845978, 6.166625, 18.798901], [5.535173, 0.823389, 0.335461], [6.765103, 2.906237, 0.891502], [5.535286, 4.943553, 1.483511], [6.765147, 6.97312, 2.083464], [5.535285, 1.667367, 2.601715], [6.765088, 3.727967, 3.216786], [5.534981, 5.729095, 3.858711], [6.765059, 0.46547, 4.363257], [6.765555, 6.948745, 13.896138], [0.616074, 1.681112, 13.385491], [6.76737, 3.685557, 12.744872], [0.616074, 5.751528, 12.131614], [6.754768, 0.442045, 11.612839], [0.616074, 2.47093, 11.01085], [6.766187, 4.514976, 10.420152], [0.616074, 6.597785, 9.864251], [6.766642, 1.250546, 9.268814], [0.616074, 3.281049, 8.672452], [6.766925, 5.352388, 8.152843], [0.616074, 0.033144, 7.535516], [6.764567, 2.033306, 6.894368], [0.616074, 4.149912, 6.394091], [6.764572, 6.141569, 5.904001], [0.616074, 2.457538, 4.849521]]}, "relaxed_by_dft_angstrom": {"symbols": ["Ni", "Ni", "Ni", "Ni", "Ni", "Ni", "Ni", "Ni", "Ni", "Ni", "Ni", "Ni", "Ni", "Ni", "Ni", "Ni", "Ni", "Ni", "Ni", "Ni", "Ni", "Ni", "Ni", "Ni", "Ni", "Ni", "Ni", "Ni", "Ni", "Ni", "Ni", "Ni", "Ni", "Ni", "Ni", "Ni", "Ni", "Ni", "Ni", "Ni", "Ni", "Ni", "Ni", "Ni", "Ni", "Ni", "Ni", "Ni", "Ni", "Ni", "Ni", "Ni", "Co", "Ni", "Ni", "Ni", "Ni", "Ni", "Ni", "Ni", "Ni", "Ni", "Ni", "Ni", "Ni", "Ni", "Ni", "Ni", "Ni", "Ni", "Ni", "Ni", "Ni", "Ni", "Ni", "Ni", "Ni", "Ni", "Ni", "Ni", "Ni", "Ni", "Ni", "Ni", "Ni", "Ni", "Ni", "Ni", "Ni", "Ni", "Ni", "Ni", "Ni", "Ni", "Ni", "Ni"], "cell": [[7.378801, 0.0, 0.0], [0.0, 7.378801, 0.0], [0.0, 0.0, 19.057389]], "positions": [[3.075908, 4.956221, 14.378801], [4.305475, 1.273517, 15.431793], [3.075289, 3.260933, 15.923543], [4.305475, 5.377393, 16.424231], [3.076198, 7.380405, 17.06457], [4.305475, 2.061557, 17.683518], [3.07542, 4.135486, 18.200496], [4.305475, 6.164956, 18.798722], [0.616074, 0.822335, 0.335064], [1.846001, 2.90608, 0.890971], [0.616074, 4.942566, 1.483763], [1.845994, 6.972083, 2.083847], [0.616074, 1.666946, 2.600425], [1.84587, 3.726671, 3.217457], [0.616074, 5.727397, 3.858671], [1.845711, 0.465731, 4.361479], [1.845014, 6.947548, 13.896761], [3.075221, 1.692729, 13.384763], [1.841805, 3.686142, 12.7453], [3.076775, 5.752225, 12.129107], [1.854778, 0.443722, 11.613563], [3.077041, 2.467981, 11.015048], [1.84441, 4.516052, 10.421402], [3.078916, 6.599345, 9.868925], [1.843216, 1.252535, 9.268178], [3.075866, 3.280972, 8.67361], [1.843768, 5.35089, 8.152821], [3.076115, 0.033505, 7.541157], [1.847287, 2.034938, 6.895354], [3.075931, 4.153454, 6.394294], [1.845979, 6.144191, 5.904258], [3.075607, 2.457135, 4.849315], [5.535042, 4.956221, 14.378801], [6.765557, 1.271, 15.433071], [5.535661, 3.260933, 15.923543], [6.764645, 5.380241, 16.42218], [5.534751, 7.380405, 17.06457], [6.765253, 2.061021, 17.682852], [5.535529, 4.135486, 18.200496], [6.764969, 6.165118, 18.798903], [3.075775, 0.822154, 0.334802], [4.305475, 2.906147, 0.891425], [3.075434, 4.942645, 1.484285], [4.305475, 6.971894, 2.083824], [3.075633, 1.666748, 2.600743], [4.305475, 3.726999, 3.216818], [3.075836, 5.72751, 3.860539], [4.305475, 0.465105, 4.361966], [4.305475, 6.949474, 13.89104], [5.535728, 1.692729, 13.384763], [4.305475, 3.694268, 12.744672], [5.534174, 5.752225, 12.129107], [4.305475, 0.445644, 11.627349], [5.533909, 2.467981, 11.015048], [4.305475, 4.505557, 10.421211], [5.532034, 6.599345, 9.868925], [4.305475, 1.250325, 9.27164], [5.535084, 3.280972, 8.67361], [4.305475, 5.354722, 8.158603], [5.534834, 0.033505, 7.541157], [4.305475, 2.037145, 6.889736], [5.535018, 4.153454, 6.394294], [4.305475, 6.144776, 5.90631], [5.535343, 2.457135, 4.849315], [0.616074, 4.95789, 14.378284], [1.845392, 1.271, 15.433071], [0.616074, 3.262253, 15.922799], [1.846304, 5.380241, 16.42218], [0.616074, 7.380238, 17.066421], [1.845696, 2.061021, 17.682852], [0.616074, 4.13555, 18.199501], [1.84598, 6.165118, 18.798903], [5.535175, 0.822154, 0.334802], [6.764948, 2.90608, 0.890971], [5.535515, 4.942645, 1.484285], [6.764955, 6.972083, 2.083847], [5.535316, 1.666748, 2.600743], [6.765079, 3.726671, 3.217457], [5.535114, 5.72751, 3.860539], [6.765238, 0.465731, 4.361479], [6.765935, 6.947548, 13.896761], [0.616074, 1.684143, 13.384912], [6.769144, 3.686142, 12.7453], [0.616074, 5.752732, 12.130919], [6.756171, 0.443722, 11.613563], [0.616074, 2.471616, 11.011718], [6.76654, 4.516052, 10.421402], [0.616074, 6.598735, 9.864688], [6.767734, 1.252535, 9.268178], [0.616074, 3.282797, 8.672629], [6.767181, 5.35089, 8.152821], [0.616074, 0.03295, 7.536897], [6.763662, 2.034938, 6.895354], [0.616074, 4.152316, 6.392965], [6.76497, 6.144191, 5.904258], [0.616074, 2.45678, 4.850474]]}}, {"cell": "Σ9(221) tilt boundary with one Co", "site": "in place of one Ni, 0.1 Å from site 2, with like sites only 2.46 Å apart, 10 neighbours at 2.28–2.54 Å and the next at 2.92, +2.1 µB", "energy_from_the_grain_eV": 0.003, "dft_version": "0.2.0", "k_mesh": [5, 5, 2], "energy_eV": -560424.7782082295, "stress_GPa": [[1.3823, -0.0, -0.0], [-0.0, -0.1814, -0.026], [-0.0, -0.026, -0.5153]], "total_site_moment_bohr_magnetons": 77.54, "start_made_by": "relaxation in the learned potential PET-OMat", "start_angstrom": {"symbols": ["Ni", "Ni", "Ni", "Ni", "Ni", "Ni", "Ni", "Ni", "Ni", "Ni", "Ni", "Ni", "Ni", "Ni", "Ni", "Ni", "Ni", "Ni", "Ni", "Ni", "Ni", "Ni", "Ni", "Ni", "Ni", "Ni", "Ni", "Ni", "Ni", "Ni", "Ni", "Ni", "Ni", "Ni", "Ni", "Ni", "Ni", "Ni", "Ni", "Ni", "Ni", "Ni", "Ni", "Ni", "Ni", "Ni", "Ni", "Ni", "Ni", "Ni", "Ni", "Ni", "Ni", "Ni", "Ni", "Ni", "Ni", "Ni", "Ni", "Ni", "Ni", "Ni", "Ni", "Ni", "Ni", "Ni", "Co", "Ni", "Ni", "Ni", "Ni", "Ni", "Ni", "Ni", "Ni", "Ni", "Ni", "Ni", "Ni", "Ni", "Ni", "Ni", "Ni", "Ni", "Ni", "Ni", "Ni", "Ni", "Ni", "Ni", "Ni", "Ni", "Ni", "Ni", "Ni", "Ni"], "cell": [[7.378801, 0.0, 0.0], [0.0, 7.378801, 0.0], [0.0, 0.0, 19.057389]], "positions": [[3.077541, 4.954757, 14.375878], [4.305475, 1.283686, 15.435168], [3.064903, 3.271395, 15.929282], [4.305475, 5.389736, 16.421375], [3.078981, 7.392099, 17.074659], [4.305475, 2.072206, 17.686242], [3.078117, 4.144045, 18.202294], [4.305475, 6.171112, 18.803529], [0.616074, 0.827677, 0.333612], [1.845078, 2.912169, 0.887414], [0.616074, 4.947041, 1.48438], [1.845077, 6.976585, 2.08335], [0.616074, 1.671281, 2.59972], [1.845652, 3.730301, 3.216182], [0.616074, 5.73107, 3.859155], [1.845407, 0.467519, 4.364203], [1.842615, 6.942558, 13.892262], [3.076273, 1.68195, 13.385539], [1.847141, 3.683027, 12.744253], [3.076343, 5.746067, 12.130739], [1.844974, 0.438303, 11.614064], [3.075775, 2.468035, 11.010834], [1.84613, 4.505921, 10.420702], [3.075607, 6.589581, 9.864736], [1.845758, 1.245962, 9.270634], [3.075659, 3.27624, 8.672036], [1.845917, 5.351686, 8.155478], [3.075634, 0.031222, 7.536113], [1.845609, 2.030999, 6.893517], [3.075513, 4.150151, 6.3987], [1.845737, 6.140505, 5.903805], [3.07523, 2.46012, 4.850125], [5.533409, 4.954757, 14.375878], [6.759339, 1.270072, 15.432584], [5.546047, 3.271395, 15.929282], [6.764167, 5.389442, 16.419926], [5.531968, 7.392099, 17.074659], [6.768944, 2.072566, 17.678217], [5.532832, 4.144045, 18.202294], [6.765878, 6.16859, 18.799353], [3.076836, 0.826673, 0.339988], [4.305475, 2.910475, 0.893714], [3.075169, 4.946687, 1.484693], [4.305475, 6.975038, 2.088934], [3.075197, 1.670939, 2.602399], [4.305475, 3.730757, 3.218808], [3.075281, 5.731893, 3.858294], [4.305475, 0.468061, 4.36683], [4.305475, 6.949434, 13.898828], [5.534677, 1.68195, 13.385539], [4.305475, 3.682774, 12.744491], [5.534606, 5.746067, 12.130739], [4.305475, 0.438663, 11.613071], [5.535175, 2.468035, 11.010834], [4.305475, 4.506256, 10.420553], [5.535342, 6.589581, 9.864736], [4.305475, 1.245873, 9.269814], [5.535291, 3.27624, 8.672036], [4.305475, 5.351811, 8.155532], [5.535315, 0.031222, 7.536113], [4.305475, 2.031306, 6.893491], [5.535436, 4.150151, 6.3987], [4.305475, 6.139638, 5.903956], [5.535719, 2.46012, 4.850125], [0.616074, 4.937938, 14.38656], [1.851611, 1.270072, 15.432584], [0.616074, 3.240872, 15.913847], [1.846783, 5.389442, 16.419926], [0.616074, 7.384209, 17.066077], [1.842006, 2.072566, 17.678217], [0.616074, 4.138767, 18.175023], [1.845072, 6.16859, 18.799353], [5.534113, 0.826673, 0.339988], [6.765872, 2.912169, 0.887414], [5.53578, 4.946687, 1.484693], [6.765872, 6.976585, 2.08335], [5.535753, 1.670939, 2.602399], [6.765298, 3.730301, 3.216182], [5.535669, 5.731893, 3.858294], [6.765542, 0.467519, 4.364203], [6.768334, 6.942558, 13.892262], [0.616074, 1.685565, 13.392428], [6.763809, 3.683027, 12.744253], [0.616074, 5.741224, 12.13207], [6.765975, 0.438303, 11.614064], [0.616074, 2.468076, 11.013032], [6.764819, 4.505921, 10.420702], [0.616074, 6.589291, 9.865151], [6.765191, 1.245962, 9.270634], [0.616074, 3.276293, 8.672712], [6.765033, 5.351686, 8.155478], [0.616074, 0.030905, 7.537285], [6.765341, 2.030999, 6.893517], [0.616074, 4.150028, 6.398869], [6.765213, 6.140505, 5.903805], [0.616074, 2.460359, 4.849011]]}, "relaxed_by_dft_angstrom": {"symbols": ["Ni", "Ni", "Ni", "Ni", "Ni", "Ni", "Ni", "Ni", "Ni", "Ni", "Ni", "Ni", "Ni", "Ni", "Ni", "Ni", "Ni", "Ni", "Ni", "Ni", "Ni", "Ni", "Ni", "Ni", "Ni", "Ni", "Ni", "Ni", "Ni", "Ni", "Ni", "Ni", "Ni", "Ni", "Ni", "Ni", "Ni", "Ni", "Ni", "Ni", "Ni", "Ni", "Ni", "Ni", "Ni", "Ni", "Ni", "Ni", "Ni", "Ni", "Ni", "Ni", "Ni", "Ni", "Ni", "Ni", "Ni", "Ni", "Ni", "Ni", "Ni", "Ni", "Ni", "Ni", "Ni", "Ni", "Co", "Ni", "Ni", "Ni", "Ni", "Ni", "Ni", "Ni", "Ni", "Ni", "Ni", "Ni", "Ni", "Ni", "Ni", "Ni", "Ni", "Ni", "Ni", "Ni", "Ni", "Ni", "Ni", "Ni", "Ni", "Ni", "Ni", "Ni", "Ni", "Ni"], "cell": [[7.378801, 0.0, 0.0], [0.0, 7.378801, 0.0], [0.0, 0.0, 19.057389]], "positions": [[3.075243, 4.955336, 14.379445], [4.305475, 1.275901, 15.43757], [3.072923, 3.267865, 15.930929], [4.305475, 5.388601, 16.422862], [3.077769, 7.391448, 17.076857], [4.305475, 2.068095, 17.687239], [3.079942, 4.143567, 18.20349], [4.305475, 6.170073, 18.803358], [0.616074, 0.827186, 0.33254], [1.844062, 2.912195, 0.885831], [0.616074, 4.945641, 1.486427], [1.844285, 6.975858, 2.083563], [0.616074, 1.670511, 2.598445], [1.845835, 3.729192, 3.217353], [0.616074, 5.728871, 3.859567], [1.845305, 0.467714, 4.363394], [1.845088, 6.947461, 13.885825], [3.079336, 1.682245, 13.385657], [1.844688, 3.684009, 12.748854], [3.075782, 5.745656, 12.131089], [1.844806, 0.440305, 11.613989], [3.075698, 2.469715, 11.013503], [1.846427, 4.505707, 10.421833], [3.075443, 6.590115, 9.864979], [1.845708, 1.247424, 9.271347], [3.075532, 3.276678, 8.672112], [1.846035, 5.350894, 8.155513], [3.075487, 0.031813, 7.538404], [1.845783, 2.032523, 6.893387], [3.075619, 4.151862, 6.396725], [1.845395, 6.142786, 5.904361], [3.075469, 2.458862, 4.850612], [5.535707, 4.955336, 14.379445], [6.755983, 1.264645, 15.434212], [5.538026, 3.267865, 15.930929], [6.761229, 5.389, 16.423611], [5.533181, 7.391448, 17.076857], [6.770163, 2.0737, 17.678014], [5.531008, 4.143567, 18.20349], [6.766586, 6.166944, 18.799578], [3.077273, 0.824223, 0.340131], [4.305475, 2.910057, 0.893268], [3.074767, 4.945861, 1.485902], [4.305475, 6.974503, 2.088821], [3.074618, 1.670896, 2.600571], [4.305475, 3.72948, 3.219469], [3.075741, 5.731487, 3.858811], [4.305475, 0.468827, 4.363927], [4.305475, 6.945943, 13.896759], [5.531614, 1.682245, 13.385657], [4.305475, 3.685485, 12.746766], [5.535167, 5.745656, 12.131089], [4.305475, 0.439412, 11.613576], [5.535252, 2.469715, 11.013503], [4.305475, 4.506444, 10.420815], [5.535507, 6.590115, 9.864979], [4.305475, 1.247338, 9.271239], [5.535418, 3.276678, 8.672112], [4.305475, 5.351511, 8.15558], [5.535462, 0.031813, 7.538404], [4.305475, 2.032264, 6.894346], [5.535331, 4.151862, 6.396725], [4.305475, 6.14325, 5.904525], [5.535481, 2.458862, 4.850612], [0.616074, 4.955401, 14.386424], [1.854967, 1.264645, 15.434212], [0.616074, 3.236457, 15.877662], [1.84972, 5.389, 16.423611], [0.616074, 7.379716, 17.065762], [1.840786, 2.0737, 17.678014], [0.616074, 4.138583, 18.168976], [1.844363, 6.166944, 18.799578], [5.533677, 0.824223, 0.340131], [6.766888, 2.912195, 0.885831], [5.536183, 4.945861, 1.485902], [6.766665, 6.975858, 2.083563], [5.536332, 1.670896, 2.600571], [6.765114, 3.729192, 3.217353], [5.535209, 5.731487, 3.858811], [6.765644, 0.467714, 4.363394], [6.765862, 6.947461, 13.885825], [0.616074, 1.686334, 13.397591], [6.766261, 3.684009, 12.748854], [0.616074, 5.743107, 12.128706], [6.766144, 0.440305, 11.613989], [0.616074, 2.46919, 11.015108], [6.764522, 4.505707, 10.421833], [0.616074, 6.590052, 9.863727], [6.765242, 1.247424, 9.271347], [0.616074, 3.276773, 8.672496], [6.764914, 5.350894, 8.155513], [0.616074, 0.032161, 7.538468], [6.765167, 2.032523, 6.893387], [0.616074, 4.151268, 6.396918], [6.765554, 6.142786, 5.904361], [0.616074, 2.459131, 4.849077]]}}, {"cell": "Σ9(221) tilt boundary with one Co", "site": "in place of one Ni, 0.0 Å from site 1, with like sites only 2.46 Å apart, 10 neighbours at 2.27–2.46 Å and the next at 3.36, +2.1 µB", "energy_from_the_grain_eV": 0.003, "dft_version": "0.2.0", "k_mesh": [5, 5, 2], "energy_eV": -560424.7779356072, "stress_GPa": [[1.386, -0.0, -0.0], [-0.0, -0.1843, 0.0659], [-0.0, 0.0659, -0.4628]], "total_site_moment_bohr_magnetons": 77.51, "start_made_by": "relaxation in the learned potential PET-OMat", "start_angstrom": {"symbols": ["Ni", "Ni", "Ni", "Ni", "Ni", "Ni", "Ni", "Ni", "Ni", "Ni", "Ni", "Ni", "Ni", "Ni", "Ni", "Ni", "Ni", "Ni", "Ni", "Ni", "Ni", "Ni", "Ni", "Ni", "Ni", "Ni", "Ni", "Ni", "Ni", "Ni", "Ni", "Ni", "Ni", "Ni", "Ni", "Ni", "Ni", "Ni", "Ni", "Ni", "Ni", "Ni", "Ni", "Ni", "Ni", "Ni", "Ni", "Ni", "Ni", "Ni", "Ni", "Ni", "Ni", "Ni", "Ni", "Ni", "Ni", "Ni", "Ni", "Ni", "Ni", "Ni", "Ni", "Co", "Ni", "Ni", "Ni", "Ni", "Ni", "Ni", "Ni", "Ni", "Ni", "Ni", "Ni", "Ni", "Ni", "Ni", "Ni", "Ni", "Ni", "Ni", "Ni", "Ni", "Ni", "Ni", "Ni", "Ni", "Ni", "Ni", "Ni", "Ni", "Ni", "Ni", "Ni", "Ni"], "cell": [[7.378801, 0.0, 0.0], [0.0, 7.378801, 0.0], [0.0, 0.0, 19.057389]], "positions": [[3.076243, 4.956206, 14.378441], [4.305585, 1.274475, 15.432653], [3.075377, 3.263924, 15.926173], [4.305467, 5.382081, 16.423591], [3.076048, 7.383009, 17.065819], [4.305573, 2.063205, 17.684933], [3.075857, 4.13789, 18.201416], [4.306056, 6.168443, 18.799889], [0.615645, 0.82527, 0.337261], [1.845874, 2.908144, 0.891075], [0.617155, 4.947764, 1.481069], [1.845874, 6.975366, 2.086184], [0.617377, 1.6693, 2.602948], [1.845874, 3.725884, 3.212628], [0.61879, 5.726239, 3.857952], [1.845874, 0.470699, 4.368617], [1.845874, 6.9485, 13.892272], [3.075455, 1.68599, 13.387221], [1.845874, 3.686497, 12.74522], [3.076021, 5.746515, 12.130217], [1.845874, 0.44084, 11.612018], [3.075741, 2.47068, 11.011027], [1.845874, 4.508085, 10.420461], [3.075844, 6.591436, 9.865112], [1.845874, 1.247959, 9.269425], [3.075739, 3.276642, 8.670461], [1.845874, 5.351901, 8.156193], [3.075594, 0.030656, 7.537954], [1.845874, 2.030145, 6.888306], [3.074879, 4.151824, 6.399405], [1.845874, 6.140506, 5.903898], [3.082286, 2.466726, 4.847747], [5.535275, 4.956099, 14.378768], [6.764965, 1.274475, 15.432653], [5.535275, 3.264786, 15.928261], [6.765083, 5.382081, 16.423591], [5.535275, 7.38207, 17.0636], [6.764976, 2.063205, 17.684933], [5.535275, 4.137713, 18.204101], [6.764494, 6.168443, 18.799889], [3.076103, 0.82527, 0.337261], [4.30609, 2.907994, 0.895357], [3.074594, 4.947764, 1.481069], [4.304721, 6.977457, 2.087056], [3.074372, 1.6693, 2.602948], [4.311438, 3.730552, 3.227399], [3.072959, 5.726239, 3.857952], [4.309925, 0.479325, 4.375873], [4.305527, 6.949372, 13.892168], [5.535275, 1.685946, 13.386402], [4.305575, 3.686286, 12.744638], [5.535275, 5.746404, 12.130009], [4.305617, 0.441193, 11.612793], [5.535275, 2.47107, 11.009943], [4.305862, 4.506896, 10.418129], [5.535275, 6.590057, 9.864232], [4.30644, 1.247767, 9.269717], [5.535275, 3.27708, 8.664495], [4.306181, 5.350396, 8.153914], [5.535275, 0.028339, 7.538806], [4.303996, 2.024423, 6.883711], [5.535275, 4.146514, 6.373521], [4.304039, 6.141764, 5.903115], [5.535275, 2.449528, 4.852656], [0.615506, 4.956206, 14.378441], [1.845874, 1.273028, 15.432635], [0.616372, 3.263924, 15.926173], [1.845874, 5.383229, 16.421601], [0.615701, 7.383009, 17.065819], [1.845874, 2.062725, 17.683888], [0.615891, 4.13789, 18.201416], [1.845874, 6.169875, 18.796744], [5.535275, 0.823419, 0.333412], [6.76446, 2.907994, 0.895357], [5.535275, 4.946662, 1.487389], [6.765829, 6.977457, 2.087056], [5.535275, 1.671564, 2.611557], [6.759111, 3.730552, 3.227399], [5.535275, 5.739507, 3.859132], [6.760624, 0.479325, 4.375873], [6.765023, 6.949372, 13.892168], [0.616293, 1.68599, 13.387221], [6.764975, 3.686286, 12.744638], [0.615727, 5.746515, 12.130217], [6.764933, 0.441193, 11.612793], [0.616008, 2.47068, 11.011027], [6.764688, 4.506896, 10.418129], [0.615905, 6.591436, 9.865112], [6.76411, 1.247767, 9.269717], [0.61601, 3.276642, 8.670461], [6.764369, 5.350396, 8.153914], [0.616154, 0.030656, 7.537954], [6.766554, 2.024423, 6.883711], [0.61687, 4.151824, 6.399405], [6.76651, 6.141764, 5.903115], [0.609463, 2.466726, 4.847747]]}, "relaxed_by_dft_angstrom": {"symbols": ["Ni", "Ni", "Ni", "Ni", "Ni", "Ni", "Ni", "Ni", "Ni", "Ni", "Ni", "Ni", "Ni", "Ni", "Ni", "Ni", "Ni", "Ni", "Ni", "Ni", "Ni", "Ni", "Ni", "Ni", "Ni", "Ni", "Ni", "Ni", "Ni", "Ni", "Ni", "Ni", "Ni", "Ni", "Ni", "Ni", "Ni", "Ni", "Ni", "Ni", "Ni", "Ni", "Ni", "Ni", "Ni", "Ni", "Ni", "Ni", "Ni", "Ni", "Ni", "Ni", "Ni", "Ni", "Ni", "Ni", "Ni", "Ni", "Ni", "Ni", "Ni", "Ni", "Ni", "Co", "Ni", "Ni", "Ni", "Ni", "Ni", "Ni", "Ni", "Ni", "Ni", "Ni", "Ni", "Ni", "Ni", "Ni", "Ni", "Ni", "Ni", "Ni", "Ni", "Ni", "Ni", "Ni", "Ni", "Ni", "Ni", "Ni", "Ni", "Ni", "Ni", "Ni", "Ni", "Ni"], "cell": [[7.378801, 0.0, 0.0], [0.0, 7.378801, 0.0], [0.0, 0.0, 19.057389]], "positions": [[3.075967, 4.956931, 14.378382], [4.305727, 1.273292, 15.433087], [3.07552, 3.263203, 15.924948], [4.305458, 5.381742, 16.423161], [3.075728, 7.383017, 17.066455], [4.305546, 2.063781, 17.685006], [3.075958, 4.138404, 18.20121], [4.30612, 6.169057, 18.800245], [0.614979, 0.82551, 0.33746], [1.845874, 2.909903, 0.890695], [0.617173, 4.948751, 1.481737], [1.845874, 6.976418, 2.085756], [0.620431, 1.671039, 2.60165], [1.845874, 3.729607, 3.213481], [0.62053, 5.729543, 3.857436], [1.845874, 0.469521, 4.36514], [1.845874, 6.94846, 13.890693], [3.075414, 1.685832, 13.387625], [1.845874, 3.686584, 12.74554], [3.075834, 5.745916, 12.12902], [1.845874, 0.440579, 11.61244], [3.075787, 2.469928, 11.01171], [1.845874, 4.506127, 10.419626], [3.07531, 6.590731, 9.864321], [1.845874, 1.248162, 9.269363], [3.076653, 3.275958, 8.669573], [1.845874, 5.348534, 8.154683], [3.075276, 0.0284, 7.539433], [1.845874, 2.028481, 6.889741], [3.074896, 4.150473, 6.397091], [1.845874, 6.141876, 5.903963], [3.079091, 2.46265, 4.846258], [5.535275, 4.956639, 14.378794], [6.764823, 1.273292, 15.433087], [5.535275, 3.263669, 15.92675], [6.765092, 5.381742, 16.423161], [5.535275, 7.382208, 17.064978], [6.765004, 2.063781, 17.685006], [5.535275, 4.13905, 18.202599], [6.76443, 6.169057, 18.800245], [3.07677, 0.82551, 0.33746], [4.307155, 2.908638, 0.895065], [3.074575, 4.948751, 1.481737], [4.305147, 6.9774, 2.088405], [3.071318, 1.671039, 2.60165], [4.308452, 3.735039, 3.228223], [3.071219, 5.729543, 3.857436], [4.310386, 0.478846, 4.378028], [4.305581, 6.94917, 13.891014], [5.535275, 1.685951, 13.386597], [4.305536, 3.686273, 12.745397], [5.535275, 5.745773, 12.12948], [4.30557, 0.440707, 11.612909], [5.535275, 2.470059, 11.009846], [4.3065, 4.50531, 10.419031], [5.535275, 6.590079, 9.864211], [4.306232, 1.24737, 9.269419], [5.535275, 3.273535, 8.661754], [4.306032, 5.348963, 8.15573], [5.535275, 0.026984, 7.539499], [4.299718, 2.021667, 6.881191], [5.535275, 4.14949, 6.381653], [4.303614, 6.141674, 5.903616], [5.535275, 2.465028, 4.853211], [0.615781, 4.956931, 14.378382], [1.845874, 1.271994, 15.432931], [0.616229, 3.263203, 15.924948], [1.845874, 5.382603, 16.42108], [0.616021, 7.383017, 17.066455], [1.845874, 2.063232, 17.684226], [0.61579, 4.138404, 18.20121], [1.845874, 6.16918, 18.797197], [5.535275, 0.823497, 0.334823], [6.763395, 2.908638, 0.895065], [5.535275, 4.945706, 1.487552], [6.765403, 6.9774, 2.088405], [5.535275, 1.673799, 2.610848], [6.762098, 3.735039, 3.228223], [5.535275, 5.740382, 3.860941], [6.760163, 0.478846, 4.378028], [6.764969, 6.94917, 13.891014], [0.616334, 1.685832, 13.387625], [6.765014, 3.686273, 12.745397], [0.615915, 5.745916, 12.12902], [6.76498, 0.440707, 11.612909], [0.615961, 2.469928, 11.01171], [6.764049, 4.50531, 10.419031], [0.616438, 6.590731, 9.864321], [6.764317, 1.24737, 9.269419], [0.615095, 3.275958, 8.669573], [6.764518, 5.348963, 8.15573], [0.616472, 0.0284, 7.539433], [6.770832, 2.021667, 6.881191], [0.616853, 4.150473, 6.397091], [6.766936, 6.141674, 5.903616], [0.612658, 2.46265, 4.846258]]}}, {"cell": "clean Σ5(100) twist boundary", "dft_version": "0.2.0", "k_mesh": [4, 4, 2], "energy_eV": -584519.1276178955, "stress_GPa": [[1.8382, 0.0, -0.0], [0.0, 1.8382, -0.0], [-0.0, -0.0, 0.2944]], "total_site_moment_bohr_magnetons": 81.76, "start_made_by": "relaxation in the learned potential PET-OMat", "start_angstrom": {"symbols": ["Ni", "Ni", "Ni", "Ni", "Ni", "Ni", "Ni", "Ni", "Ni", "Ni", "Ni", "Ni", "Ni", "Ni", "Ni", "Ni", "Ni", "Ni", "Ni", "Ni", "Ni", "Ni", "Ni", "Ni", "Ni", "Ni", "Ni", "Ni", "Ni", "Ni", "Ni", "Ni", "Ni", "Ni", "Ni", "Ni", "Ni", "Ni", "Ni", "Ni", "Ni", "Ni", "Ni", "Ni", "Ni", "Ni", "Ni", "Ni", "Ni", "Ni", "Ni", "Ni", "Ni", "Ni", "Ni", "Ni", "Ni", "Ni", "Ni", "Ni", "Ni", "Ni", "Ni", "Ni", "Ni", "Ni", "Ni", "Ni", "Ni", "Ni", "Ni", "Ni", "Ni", "Ni", "Ni", "Ni", "Ni", "Ni", "Ni", "Ni", "Ni", "Ni", "Ni", "Ni", "Ni", "Ni", "Ni", "Ni", "Ni", "Ni", "Ni", "Ni", "Ni", "Ni", "Ni", "Ni", "Ni", "Ni", "Ni", "Ni"], "cell": [[7.378801, -2.4596, 0.0], [2.4596, 7.378801, 0.0], [0.0, 0.0, 17.910358]], "positions": [[7.440753, 2.481685, 14.490384], [2.401467, 2.464454, 14.490384], [2.470125, 4.872627, 14.490384], [4.92111, 2.47307, 14.270208], [7.372094, 0.073512, 14.490384], [8.627154, 3.716359, 16.165516], [3.704799, 3.686226, 16.165516], [6.13742, 1.259913, 16.165516], [1.215066, 1.22978, 16.165516], [8.61051, 1.243269, 16.227133], [7.38071, -2.446131, 0.010575], [7.368825, 0.003515, 0.010575], [7.370756, 2.484954, 0.010575], [2.471463, 2.461185, 0.010575], [2.473394, 4.942624, 0.010575], [1.215066, 1.22978, 1.765991], [8.61051, 1.243269, 1.704374], [8.627154, 3.716359, 1.765991], [3.704799, 3.686226, 1.765991], [6.13742, 1.259913, 1.765991], [2.401467, 2.464454, 3.441123], [2.470125, 4.872627, 3.441123], [7.38071, -2.446131, 3.661299], [7.372094, 0.073512, 3.441123], [7.440753, 2.481685, 3.441123], [2.750388, 5.713415, 12.396301], [7.091832, -0.767276, 12.396301], [6.599965, 2.761948, 12.396301], [8.61051, 1.243269, 12.616478], [3.242254, 2.184191, 12.396301], [6.909568, 1.00253, 10.72117], [1.472448, 2.001927, 10.72117], [8.369771, 2.944212, 10.72117], [2.932652, 3.943609, 10.72117], [7.38071, -2.446131, 10.659552], [8.61051, 1.243269, 8.965753], [3.184296, 2.223574, 8.965753], [2.711005, 5.655456, 8.965753], [7.131214, -0.709317, 8.965753], [6.657924, 2.722565, 8.965753], [2.932652, 3.943609, 7.210337], [4.92111, 2.47307, 7.271954], [6.909568, 1.00253, 7.210337], [1.472448, 2.001927, 7.210337], [8.369771, 2.944212, 7.210337], [7.091832, -0.767276, 5.535205], [6.599965, 2.761948, 5.535205], [8.61051, 1.243269, 5.315029], [3.242254, 2.184191, 5.535205], [2.750388, 5.713415, 5.535205], [2.521552, 0.022085, 14.490384], [7.320667, 4.924054, 14.490384], [4.929725, -0.046574, 14.490384], [7.38071, -2.446131, 14.270208], [4.912494, 4.992713, 14.490384], [3.707953, 1.256759, 16.165516], [6.164399, -1.232974, 16.165516], [3.67782, 6.179113, 16.165516], [6.134266, 3.68938, 16.165516], [3.69131, -1.216331, 16.227133], [4.92111, 2.47307, 0.010575], [4.909225, 4.922716, 0.010575], [2.451556, 0.025354, 0.010575], [7.390664, 4.920785, 0.010575], [4.932995, 0.023423, 0.010575], [6.134266, 3.68938, 1.765991], [3.69131, -1.216331, 1.704374], [3.707953, 1.256759, 1.765991], [6.164399, -1.232974, 1.765991], [3.67782, 6.179113, 1.765991], [7.320667, 4.924054, 3.441123], [4.929725, -0.046574, 3.441123], [4.92111, 2.47307, 3.661299], [4.912494, 4.992713, 3.441123], [2.521552, 0.022085, 3.441123], [5.209988, 0.794214, 12.396301], [4.632232, 4.151925, 12.396301], [1.680764, 0.302347, 12.396301], [3.69131, -1.216331, 12.616478], [8.161455, 4.643792, 12.396301], [4.449968, 5.921731, 10.72117], [6.391649, 4.461528, 10.72117], [3.450571, 0.484611, 10.72117], [5.392252, -0.975592, 10.72117], [4.92111, 2.47307, 10.659552], [3.69131, -1.216331, 8.965753], [8.103496, 4.683174, 8.965753], [5.170605, 0.736255, 8.965753], [4.671614, 4.209884, 8.965753], [1.738723, 0.262965, 8.965753], [5.392252, -0.975592, 7.210337], [7.38071, -2.446131, 7.271954], [4.449968, 5.921731, 7.210337], [6.391649, 4.461528, 7.210337], [3.450571, 0.484611, 7.210337], [4.632232, 4.151925, 5.535205], [1.680764, 0.302347, 5.535205], [3.69131, -1.216331, 5.315029], [8.161455, 4.643792, 5.535205], [5.209988, 0.794214, 5.535205]]}, "relaxed_by_dft_angstrom": {"symbols": ["Ni", "Ni", "Ni", "Ni", "Ni", "Ni", "Ni", "Ni", "Ni", "Ni", "Ni", "Ni", "Ni", "Ni", "Ni", "Ni", "Ni", "Ni", "Ni", "Ni", "Ni", "Ni", "Ni", "Ni", "Ni", "Ni", "Ni", "Ni", "Ni", "Ni", "Ni", "Ni", "Ni", "Ni", "Ni", "Ni", "Ni", "Ni", "Ni", "Ni", "Ni", "Ni", "Ni", "Ni", "Ni", "Ni", "Ni", "Ni", "Ni", "Ni", "Ni", "Ni", "Ni", "Ni", "Ni", "Ni", "Ni", "Ni", "Ni", "Ni", "Ni", "Ni", "Ni", "Ni", "Ni", "Ni", "Ni", "Ni", "Ni", "Ni", "Ni", "Ni", "Ni", "Ni", "Ni", "Ni", "Ni", "Ni", "Ni", "Ni", "Ni", "Ni", "Ni", "Ni", "Ni", "Ni", "Ni", "Ni", "Ni", "Ni", "Ni", "Ni", "Ni", "Ni", "Ni", "Ni", "Ni", "Ni", "Ni", "Ni"], "cell": [[7.378801, -2.4596, 0.0], [2.4596, 7.378801, 0.0], [0.0, 0.0, 17.910358]], "positions": [[7.438631, 2.476388, 14.48722], [2.403589, 2.469751, 14.48722], [2.464828, 4.874749, 14.48722], [4.92111, 2.47307, 14.270593], [7.377391, 0.07139, 14.48722], [8.626785, 3.713868, 16.164908], [3.702307, 3.686595, 16.164908], [6.139912, 1.259544, 16.164908], [1.215434, 1.232271, 16.164908], [8.61051, 1.24327, 16.226609], [7.38071, -2.446131, 0.010574], [7.368129, 0.004478, 0.010574], [7.371718, 2.485651, 0.010574], [2.470501, 2.460488, 0.010574], [2.474091, 4.941661, 0.010574], [1.215434, 1.232271, 1.766598], [8.61051, 1.24327, 1.704898], [8.626785, 3.713868, 1.766598], [3.702307, 3.686595, 1.766598], [6.139912, 1.259544, 1.766598], [2.403589, 2.469751, 3.444287], [2.464828, 4.874749, 3.444287], [7.38071, -2.446131, 3.660914], [7.377391, 0.07139, 3.444287], [7.438631, 2.476388, 3.444287], [2.744877, 5.714895, 12.399466], [7.097343, -0.768756, 12.399466], [6.598485, 2.756437, 12.399466], [8.61051, 1.24327, 12.616093], [3.243735, 2.189702, 12.399466], [6.907353, 1.003731, 10.721777], [1.471248, 1.999712, 10.721777], [8.370971, 2.946427, 10.721777], [2.934866, 3.942408, 10.721777], [7.38071, -2.446131, 10.660077], [8.61051, 1.24327, 8.965753], [3.184647, 2.222439, 8.965753], [2.71214, 5.655807, 8.965753], [7.13008, -0.709668, 8.965753], [6.657572, 2.7237, 8.965753], [2.934866, 3.942408, 7.209729], [4.92111, 2.47307, 7.27143], [6.907353, 1.003731, 7.209729], [1.471248, 1.999712, 7.209729], [8.370971, 2.946427, 7.209729], [7.097343, -0.768756, 5.532041], [6.598485, 2.756437, 5.532041], [8.61051, 1.24327, 5.315414], [3.243735, 2.189702, 5.532041], [2.744877, 5.714895, 5.532041], [2.51943, 0.016788, 14.48722], [7.322789, 4.929351, 14.48722], [4.924429, -0.044452, 14.48722], [7.38071, -2.446131, 14.270593], [4.917791, 4.990591, 14.48722], [3.707585, 1.254267, 16.164908], [6.161908, -1.232606, 16.164908], [3.680312, 6.178745, 16.164908], [6.134635, 3.691872, 16.164908], [3.69131, -1.216331, 16.226609], [4.92111, 2.47307, 0.010574], [4.908528, 4.923678, 0.010574], [2.452518, 0.026051, 0.010574], [7.389702, 4.920088, 0.010574], [4.933691, 0.022461, 0.010574], [6.134635, 3.691872, 1.766598], [3.69131, -1.216331, 1.704898], [3.707585, 1.254267, 1.766598], [6.161908, -1.232606, 1.766598], [3.680312, 6.178745, 1.766598], [7.322789, 4.929351, 3.444287], [4.924429, -0.044452, 3.444287], [4.92111, 2.47307, 3.660914], [4.917791, 4.990591, 3.444287], [2.51943, 0.016788, 3.444287], [5.204477, 0.795695, 12.399466], [4.637742, 4.150444, 12.399466], [1.679284, 0.296837, 12.399466], [3.69131, -1.216331, 12.616093], [8.162935, 4.649302, 12.399466], [4.447753, 5.922931, 10.721777], [6.390448, 4.459313, 10.721777], [3.451771, 0.486826, 10.721777], [5.394467, -0.976792, 10.721777], [4.92111, 2.47307, 10.660077], [3.69131, -1.216331, 8.965753], [8.103848, 4.68204, 8.965753], [5.17174, 0.736607, 8.965753], [4.670479, 4.209532, 8.965753], [1.738372, 0.264099, 8.965753], [5.394467, -0.976792, 7.209729], [7.38071, -2.446131, 7.27143], [4.447753, 5.922931, 7.209729], [6.390448, 4.459313, 7.209729], [3.451771, 0.486826, 7.209729], [4.637742, 4.150444, 5.532041], [1.679284, 0.296837, 5.532041], [3.69131, -1.216331, 5.315414], [8.162935, 4.649302, 5.532041], [5.204477, 0.795695, 5.532041]]}}, {"cell": "Σ5(100) twist boundary with one Co", "site": "in place of one Ni, 0.0 Å from site 3, with like sites only 2.43 Å apart, 12 neighbours at 2.39–2.54 Å and the next at 3.44, +2.0 µB", "energy_from_the_grain_eV": -0.047, "dft_version": "0.2.0", "k_mesh": [4, 4, 2], "energy_eV": -583805.4477049982, "stress_GPa": [[1.8261, -0.0048, 0.0504], [-0.0048, 1.8111, 0.0461], [0.0504, 0.0461, 0.2876]], "total_site_moment_bohr_magnetons": 82.89, "start_made_by": "relaxation in the learned potential PET-OMat", "start_angstrom": {"symbols": ["Ni", "Ni", "Ni", "Ni", "Ni", "Ni", "Ni", "Ni", "Ni", "Ni", "Ni", "Ni", "Ni", "Ni", "Ni", "Ni", "Ni", "Ni", "Ni", "Ni", "Ni", "Ni", "Ni", "Ni", "Ni", "Ni", "Ni", "Ni", "Ni", "Ni", "Ni", "Ni", "Ni", "Ni", "Ni", "Ni", "Ni", "Ni", "Ni", "Ni", "Ni", "Ni", "Ni", "Ni", "Ni", "Ni", "Ni", "Ni", "Ni", "Ni", "Ni", "Ni", "Ni", "Ni", "Ni", "Ni", "Ni", "Ni", "Ni", "Ni", "Ni", "Ni", "Ni", "Ni", "Ni", "Ni", "Ni", "Ni", "Ni", "Ni", "Ni", "Ni", "Ni", "Ni", "Ni", "Ni", "Ni", "Ni", "Ni", "Ni", "Ni", "Ni", "Co", "Ni", "Ni", "Ni", "Ni", "Ni", "Ni", "Ni", "Ni", "Ni", "Ni", "Ni", "Ni", "Ni", "Ni", "Ni", "Ni", "Ni"], "cell": [[7.378801, -2.4596, 0.0], [2.4596, 7.378801, 0.0], [0.0, 0.0, 17.910358]], "positions": [[7.433455, 2.471224, 14.493676], [2.398114, 2.462954, 14.489869], [2.460104, 4.871758, 14.489386], [4.917727, 2.474628, 14.273774], [7.372651, 0.068819, 14.491644], [8.622584, 3.709734, 16.170337], [3.697987, 3.683499, 16.168031], [6.135567, 1.256667, 16.169357], [1.210796, 1.22829, 16.170686], [8.607208, 1.238936, 16.230516], [7.377031, -2.449155, 0.015826], [7.364589, 0.001586, 0.015348], [7.368687, 2.482851, 0.014932], [2.467549, 2.457683, 0.014737], [2.470441, 4.938622, 0.015204], [1.212798, 1.230226, 1.770917], [8.608265, 1.240478, 1.70942], [8.623937, 3.711548, 1.771748], [3.699092, 3.684233, 1.771364], [6.137074, 1.257476, 1.770718], [2.401701, 2.466323, 3.450304], [2.462804, 4.873043, 3.449669], [7.379017, -2.445082, 3.666194], [7.375222, 0.070125, 3.448104], [7.435873, 2.473201, 3.44708], [2.753134, 5.724235, 12.406015], [7.104966, -0.762531, 12.399622], [6.603272, 2.76935, 12.404418], [8.611356, 1.24943, 12.619572], [3.249185, 2.209609, 12.399765], [6.91156, 1.016079, 10.726935], [1.479322, 2.003781, 10.724212], [8.376832, 2.956345, 10.726802], [2.936708, 3.952989, 10.72565], [7.387776, -2.440107, 10.664792], [8.616742, 1.252219, 8.970821], [3.190929, 2.224605, 8.977543], [2.718821, 5.666401, 8.971036], [7.134003, -0.700365, 8.972453], [6.661962, 2.731646, 8.970982], [2.938809, 3.953889, 7.213252], [4.924976, 2.479902, 7.27743], [6.915021, 1.012825, 7.212232], [1.477645, 2.007218, 7.217999], [8.375482, 2.955719, 7.213712], [7.101713, -0.76052, 5.539287], [6.602102, 2.765598, 5.534679], [8.61412, 1.249559, 5.31963], [3.247421, 2.200404, 5.538568], [2.749362, 5.724892, 5.533637], [2.511622, 0.01084, 14.493802], [7.318973, 4.924125, 14.490493], [4.91949, -0.046981, 14.490774], [7.373286, -2.446819, 14.279836], [4.914215, 4.988862, 14.490632], [3.703381, 1.251305, 16.168099], [6.157143, -1.235578, 16.169359], [3.675844, 6.174875, 16.169759], [6.13039, 3.689466, 16.169808], [3.687448, -1.219876, 16.230666], [4.917336, 2.470215, 0.014878], [4.904884, 4.920821, 0.015254], [2.449526, 0.023309, 0.015117], [7.38648, 4.91771, 0.015469], [4.930084, 0.019812, 0.014814], [6.131916, 3.689884, 1.770404], [3.688893, -1.21854, 1.709464], [3.704879, 1.252005, 1.771657], [6.158635, -1.234719, 1.771959], [3.677261, 6.176531, 1.771077], [7.319848, 4.926225, 3.450193], [4.922001, -0.045259, 3.449944], [4.919545, 2.474114, 3.665815], [4.915621, 4.989066, 3.447787], [2.516493, 0.013404, 3.447662], [5.209286, 0.804279, 12.405639], [4.647157, 4.163029, 12.396965], [1.689083, 0.307803, 12.401303], [3.693703, -1.204128, 12.613009], [8.168599, 4.660287, 12.402246], [4.462283, 5.940099, 10.727402], [6.399462, 4.468859, 10.724255], [3.461867, 0.500085, 10.741809], [5.392573, -0.96098, 10.727974], [4.922254, 2.479296, 10.665044], [3.696071, -1.201889, 8.973956], [8.108589, 4.692201, 8.971253], [5.171903, 0.745298, 8.975312], [4.675202, 4.218771, 8.972428], [1.748657, 0.273446, 8.975297], [5.397696, -0.966772, 7.216241], [7.382258, -2.437785, 7.274407], [4.452198, 5.932878, 7.215851], [6.394723, 4.465635, 7.213645], [3.455925, 0.495153, 7.211498], [4.641547, 4.158126, 5.538865], [1.6827, 0.307843, 5.535621], [3.692097, -1.210673, 5.320645], [8.165581, 4.6604, 5.537049], [5.208584, 0.802908, 5.53542]]}, "relaxed_by_dft_angstrom": {"symbols": ["Ni", "Ni", "Ni", "Ni", "Ni", "Ni", "Ni", "Ni", "Ni", "Ni", "Ni", "Ni", "Ni", "Ni", "Ni", "Ni", "Ni", "Ni", "Ni", "Ni", "Ni", "Ni", "Ni", "Ni", "Ni", "Ni", "Ni", "Ni", "Ni", "Ni", "Ni", "Ni", "Ni", "Ni", "Ni", "Ni", "Ni", "Ni", "Ni", "Ni", "Ni", "Ni", "Ni", "Ni", "Ni", "Ni", "Ni", "Ni", "Ni", "Ni", "Ni", "Ni", "Ni", "Ni", "Ni", "Ni", "Ni", "Ni", "Ni", "Ni", "Ni", "Ni", "Ni", "Ni", "Ni", "Ni", "Ni", "Ni", "Ni", "Ni", "Ni", "Ni", "Ni", "Ni", "Ni", "Ni", "Ni", "Ni", "Ni", "Ni", "Ni", "Ni", "Co", "Ni", "Ni", "Ni", "Ni", "Ni", "Ni", "Ni", "Ni", "Ni", "Ni", "Ni", "Ni", "Ni", "Ni", "Ni", "Ni", "Ni"], "cell": [[7.378801, -2.4596, 0.0], [2.4596, 7.378801, 0.0], [0.0, 0.0, 17.910358]], "positions": [[7.433455, 2.471224, 14.493676], [2.398114, 2.462954, 14.489869], [2.460104, 4.871758, 14.489386], [4.917727, 2.474628, 14.273774], [7.372651, 0.068819, 14.491644], [8.622584, 3.709734, 16.170337], [3.697987, 3.683499, 16.168031], [6.135567, 1.256667, 16.169357], [1.210796, 1.22829, 16.170686], [8.607208, 1.238936, 16.230516], [7.377031, -2.449155, 0.015826], [7.364589, 0.001586, 0.015348], [7.368687, 2.482851, 0.014932], [2.467549, 2.457683, 0.014737], [2.470441, 4.938622, 0.015204], [1.212798, 1.230226, 1.770917], [8.608265, 1.240478, 1.70942], [8.623937, 3.711548, 1.771748], [3.699092, 3.684233, 1.771364], [6.137074, 1.257476, 1.770718], [2.401701, 2.466323, 3.450304], [2.462804, 4.873043, 3.449669], [7.379017, -2.445082, 3.666194], [7.375222, 0.070125, 3.448104], [7.435873, 2.473201, 3.44708], [2.753134, 5.724235, 12.406015], [7.104966, -0.762531, 12.399622], [6.603272, 2.76935, 12.404418], [8.611356, 1.24943, 12.619572], [3.249185, 2.209609, 12.399765], [6.91156, 1.016079, 10.726935], [1.479322, 2.003781, 10.724212], [8.376832, 2.956345, 10.726802], [2.936708, 3.952989, 10.72565], [7.387776, -2.440107, 10.664792], [8.616742, 1.252219, 8.970821], [3.190929, 2.224605, 8.977543], [2.718821, 5.666401, 8.971036], [7.134003, -0.700365, 8.972453], [6.661962, 2.731646, 8.970982], [2.938809, 3.953889, 7.213252], [4.924976, 2.479902, 7.27743], [6.915021, 1.012825, 7.212232], [1.477645, 2.007218, 7.217999], [8.375482, 2.955719, 7.213712], [7.101713, -0.76052, 5.539287], [6.602102, 2.765598, 5.534679], [8.61412, 1.249559, 5.31963], [3.247421, 2.200404, 5.538568], [2.749362, 5.724892, 5.533637], [2.511622, 0.01084, 14.493802], [7.318973, 4.924125, 14.490493], [4.91949, -0.046981, 14.490774], [7.373286, -2.446819, 14.279836], [4.914215, 4.988862, 14.490632], [3.703381, 1.251305, 16.168099], [6.157143, -1.235578, 16.169359], [3.675844, 6.174875, 16.169759], [6.13039, 3.689466, 16.169808], [3.687448, -1.219876, 16.230666], [4.917336, 2.470215, 0.014878], [4.904884, 4.920821, 0.015254], [2.449526, 0.023309, 0.015117], [7.38648, 4.91771, 0.015469], [4.930084, 0.019812, 0.014814], [6.131916, 3.689884, 1.770404], [3.688893, -1.21854, 1.709464], [3.704879, 1.252005, 1.771657], [6.158635, -1.234719, 1.771959], [3.677261, 6.176531, 1.771077], [7.319848, 4.926225, 3.450193], [4.922001, -0.045259, 3.449944], [4.919545, 2.474114, 3.665815], [4.915621, 4.989066, 3.447787], [2.516493, 0.013404, 3.447662], [5.209286, 0.804279, 12.405639], [4.647157, 4.163029, 12.396965], [1.689083, 0.307803, 12.401303], [3.693703, -1.204128, 12.613009], [8.168599, 4.660287, 12.402246], [4.462283, 5.940099, 10.727402], [6.399462, 4.468859, 10.724255], [3.461867, 0.500085, 10.741809], [5.392573, -0.96098, 10.727974], [4.922254, 2.479296, 10.665044], [3.696071, -1.201889, 8.973956], [8.108589, 4.692201, 8.971253], [5.171903, 0.745298, 8.975312], [4.675202, 4.218771, 8.972428], [1.748657, 0.273446, 8.975297], [5.397696, -0.966772, 7.216241], [7.382258, -2.437785, 7.274407], [4.452198, 5.932878, 7.215851], [6.394723, 4.465635, 7.213645], [3.455925, 0.495153, 7.211498], [4.641547, 4.158126, 5.538865], [1.6827, 0.307843, 5.535621], [3.692097, -1.210673, 5.320645], [8.165581, 4.6604, 5.537049], [5.208584, 0.802908, 5.53542]]}}, {"cell": "Σ5(100) twist boundary with one Co", "site": "in place of one Ni, 0.0 Å from site 1, with like sites only 2.27 Å apart, 10 neighbours at 2.25–2.54 Å and the next at 3.10, +2.1 µB", "energy_from_the_grain_eV": -0.015, "dft_version": "0.2.0", "k_mesh": [4, 4, 2], "energy_eV": -583805.4161605634, "stress_GPa": [[1.7983, -0.0052, 0.0505], [-0.0052, 1.8442, 0.0599], [0.0505, 0.0599, 0.2349]], "total_site_moment_bohr_magnetons": 82.91, "start_made_by": "relaxation in the learned potential PET-OMat", "start_angstrom": {"symbols": ["Ni", "Ni", "Ni", "Ni", "Ni", "Ni", "Ni", "Ni", "Ni", "Ni", "Ni", "Ni", "Ni", "Ni", "Ni", "Ni", "Ni", "Ni", "Ni", "Ni", "Ni", "Ni", "Ni", "Ni", "Ni", "Ni", "Co", "Ni", "Ni", "Ni", "Ni", "Ni", "Ni", "Ni", "Ni", "Ni", "Ni", "Ni", "Ni", "Ni", "Ni", "Ni", "Ni", "Ni", "Ni", "Ni", "Ni", "Ni", "Ni", "Ni", "Ni", "Ni", "Ni", "Ni", "Ni", "Ni", "Ni", "Ni", "Ni", "Ni", "Ni", "Ni", "Ni", "Ni", "Ni", "Ni", "Ni", "Ni", "Ni", "Ni", "Ni", "Ni", "Ni", "Ni", "Ni", "Ni", "Ni", "Ni", "Ni", "Ni", "Ni", "Ni", "Ni", "Ni", "Ni", "Ni", "Ni", "Ni", "Ni", "Ni", "Ni", "Ni", "Ni", "Ni", "Ni", "Ni", "Ni", "Ni", "Ni", "Ni"], "cell": [[7.378801, -2.4596, 0.0], [2.4596, 7.378801, 0.0], [0.0, 0.0, 17.910358]], "positions": [[7.433132, 2.465121, 14.496301], [2.398074, 2.462226, 14.490719], [2.461045, 4.871157, 14.488756], [4.916885, 2.470749, 14.275506], [7.367593, 0.056175, 14.480101], [8.624536, 3.708002, 16.16802], [3.698155, 3.681838, 16.169172], [6.13647, 1.252924, 16.169394], [1.211562, 1.227331, 16.171034], [8.608064, 1.236784, 16.229922], [7.377899, -2.450697, 0.015277], [7.365672, 0.000159, 0.015328], [7.369669, 2.480356, 0.014531], [2.467682, 2.456427, 0.015307], [2.471617, 4.937602, 0.01593], [1.213359, 1.228895, 1.770813], [8.609236, 1.239537, 1.709943], [8.62499, 3.710031, 1.772074], [3.699839, 3.682489, 1.771982], [6.138044, 1.256279, 1.77086], [2.401737, 2.464738, 3.450539], [2.464489, 4.871915, 3.450953], [7.379359, -2.44545, 3.665949], [7.375878, 0.069429, 3.44784], [7.43695, 2.47274, 3.447745], [2.753555, 5.725509, 12.405949], [7.109091, -0.754266, 12.394965], [6.60177, 2.773257, 12.410143], [8.605469, 1.249648, 12.619278], [3.245157, 2.205749, 12.403381], [6.912577, 1.015979, 10.731453], [1.465983, 2.012179, 10.734332], [8.375664, 2.960988, 10.727758], [2.938195, 3.952194, 10.724866], [7.387641, -2.431983, 10.66579], [8.613756, 1.253822, 8.971074], [3.1927, 2.232907, 8.967652], [2.716475, 5.663268, 8.967408], [7.133855, -0.697254, 8.967849], [6.661838, 2.739326, 8.967554], [2.938132, 3.951414, 7.213777], [4.928128, 2.483682, 7.273688], [6.911245, 1.014872, 7.214105], [1.475339, 2.009753, 7.215704], [8.374264, 2.957141, 7.214085], [7.10045, -0.759601, 5.538847], [6.601462, 2.76824, 5.534767], [8.611763, 1.250102, 5.320288], [3.24676, 2.201658, 5.538761], [2.74754, 5.724667, 5.535256], [2.515407, 0.008264, 14.495679], [7.318671, 4.919877, 14.489229], [4.916847, -0.049338, 14.492521], [7.379139, -2.447692, 14.275149], [4.914454, 4.98579, 14.493037], [3.703649, 1.249697, 16.169989], [6.158152, -1.237984, 16.169665], [3.67788, 6.172572, 16.171601], [6.131365, 3.685804, 16.170723], [3.688981, -1.223263, 16.232479], [4.917622, 2.468563, 0.016096], [4.906425, 4.918306, 0.016524], [2.450688, 0.021457, 0.015854], [7.388088, 4.91476, 0.015503], [4.931416, 0.017994, 0.014938], [6.133312, 3.688218, 1.770516], [3.690369, -1.219964, 1.709072], [3.705547, 1.250519, 1.771893], [6.159635, -1.236017, 1.77159], [3.677844, 6.175033, 1.770889], [7.321336, 4.925599, 3.449846], [4.922858, -0.046095, 3.449591], [4.919965, 2.473562, 3.665676], [4.917614, 4.988042, 3.446272], [2.516923, 0.011743, 3.44699], [5.213785, 0.805473, 12.408532], [4.642053, 4.161074, 12.400047], [1.678873, 0.31609, 12.410969], [3.696185, -1.211283, 12.622844], [8.179296, 4.672634, 12.403073], [4.452264, 5.935641, 10.726293], [6.397602, 4.47347, 10.727274], [3.455792, 0.498646, 10.729743], [5.406765, -0.962087, 10.734738], [4.927841, 2.483168, 10.665695], [3.692404, -1.204111, 8.968234], [8.108692, 4.695429, 8.970815], [5.176244, 0.747761, 8.971027], [4.675278, 4.220418, 8.970175], [1.742539, 0.276345, 8.970791], [5.397472, -0.965051, 7.215088], [7.38451, -2.436045, 7.276516], [4.44913, 5.933782, 7.212474], [6.393767, 4.472703, 7.213044], [3.455324, 0.497267, 7.213745], [4.639678, 4.159725, 5.536382], [1.682245, 0.309148, 5.534217], [3.692341, -1.209527, 5.319724], [8.166076, 4.661291, 5.537928], [5.207599, 0.804393, 5.534335]]}, "relaxed_by_dft_angstrom": {"symbols": ["Ni", "Ni", "Ni", "Ni", "Ni", "Ni", "Ni", "Ni", "Ni", "Ni", "Ni", "Ni", "Ni", "Ni", "Ni", "Ni", "Ni", "Ni", "Ni", "Ni", "Ni", "Ni", "Ni", "Ni", "Ni", "Ni", "Co", "Ni", "Ni", "Ni", "Ni", "Ni", "Ni", "Ni", "Ni", "Ni", "Ni", "Ni", "Ni", "Ni", "Ni", "Ni", "Ni", "Ni", "Ni", "Ni", "Ni", "Ni", "Ni", "Ni", "Ni", "Ni", "Ni", "Ni", "Ni", "Ni", "Ni", "Ni", "Ni", "Ni", "Ni", "Ni", "Ni", "Ni", "Ni", "Ni", "Ni", "Ni", "Ni", "Ni", "Ni", "Ni", "Ni", "Ni", "Ni", "Ni", "Ni", "Ni", "Ni", "Ni", "Ni", "Ni", "Ni", "Ni", "Ni", "Ni", "Ni", "Ni", "Ni", "Ni", "Ni", "Ni", "Ni", "Ni", "Ni", "Ni", "Ni", "Ni", "Ni", "Ni"], "cell": [[7.378801, -2.4596, 0.0], [2.4596, 7.378801, 0.0], [0.0, 0.0, 17.910358]], "positions": [[7.432185, 2.464739, 14.495413], [2.395053, 2.45735, 14.488894], [2.45912, 4.871217, 14.48757], [4.91785, 2.472337, 14.275492], [7.36872, 0.055652, 14.490194], [8.622045, 3.705315, 16.169079], [3.69708, 3.681106, 16.167109], [6.133626, 1.255982, 16.173799], [1.212364, 1.226131, 16.174333], [8.608223, 1.235707, 16.230682], [7.375961, -2.452206, 0.015391], [7.364355, -0.000525, 0.015906], [7.368136, 2.479764, 0.015502], [2.467226, 2.455614, 0.01555], [2.470503, 4.936059, 0.016307], [1.211846, 1.227467, 1.770502], [8.608559, 1.237547, 1.709858], [8.623432, 3.708867, 1.77245], [3.698751, 3.681292, 1.772542], [6.135989, 1.254989, 1.770364], [2.398861, 2.461937, 3.452627], [2.462442, 4.870772, 3.451385], [7.379345, -2.446561, 3.665031], [7.37364, 0.06845, 3.447412], [7.434346, 2.469676, 3.446464], [2.755937, 5.729026, 12.406401], [7.104269, -0.755174, 12.409883], [6.603517, 2.776459, 12.409542], [8.61026, 1.247936, 12.618146], [3.253256, 2.206594, 12.404697], [6.91526, 1.012297, 10.730272], [1.472264, 2.017232, 10.733789], [8.37591, 2.96118, 10.724244], [2.941667, 3.954152, 10.72322], [7.388703, -2.429218, 10.664372], [8.61557, 1.253056, 8.972061], [3.197388, 2.233906, 8.963429], [2.717566, 5.663646, 8.967114], [7.1354, -0.696598, 8.966036], [6.663426, 2.739308, 8.966809], [2.938249, 3.952718, 7.213879], [4.93138, 2.484691, 7.273367], [6.913313, 1.015405, 7.213099], [1.476776, 2.010836, 7.215658], [8.375603, 2.958314, 7.215083], [7.101976, -0.758823, 5.538373], [6.603841, 2.77163, 5.535275], [8.612383, 1.251307, 5.319994], [3.24845, 2.204273, 5.539903], [2.749879, 5.726098, 5.534926], [2.51601, 0.006499, 14.497212], [7.315068, 4.919366, 14.487298], [4.919346, -0.049951, 14.491703], [7.377879, -2.449972, 14.281143], [4.911527, 4.986218, 14.493664], [3.703282, 1.248629, 16.169744], [6.156489, -1.238046, 16.172171], [3.675748, 6.171502, 16.172612], [6.130824, 3.686059, 16.169635], [3.688437, -1.22417, 16.233049], [4.915599, 2.468593, 0.016303], [4.905055, 4.917578, 0.016385], [2.449764, 0.020047, 0.016152], [7.386529, 4.913285, 0.015754], [4.929774, 0.016746, 0.015709], [6.131534, 3.686809, 1.771107], [3.689434, -1.222068, 1.70939], [3.703649, 1.249661, 1.772332], [6.158419, -1.237519, 1.772259], [3.676257, 6.173697, 1.770401], [7.318717, 4.922192, 3.451653], [4.921615, -0.048533, 3.450326], [4.918975, 2.472862, 3.664996], [4.915328, 4.988036, 3.446589], [2.516073, 0.009552, 3.446048], [5.214098, 0.806667, 12.406143], [4.64401, 4.163603, 12.398853], [1.682332, 0.321184, 12.410003], [3.693834, -1.207802, 12.620564], [8.176029, 4.668245, 12.400414], [4.452225, 5.937108, 10.72456], [6.396465, 4.474322, 10.72421], [3.454564, 0.500824, 10.726582], [5.400763, -0.963761, 10.730735], [4.931418, 2.482095, 10.663589], [3.689605, -1.202901, 8.964077], [8.108915, 4.696839, 8.97061], [5.177615, 0.747436, 8.971581], [4.676075, 4.221321, 8.970029], [1.742903, 0.27865, 8.971138], [5.398263, -0.963655, 7.215175], [7.385727, -2.434384, 7.27721], [4.44918, 5.935062, 7.210869], [6.39553, 4.473347, 7.213301], [3.456985, 0.498601, 7.213465], [4.641262, 4.160701, 5.536509], [1.683904, 0.31178, 5.533457], [3.694012, -1.208635, 5.321122], [8.16887, 4.662555, 5.538035], [5.210872, 0.806609, 5.532456]]}}, {"cell": "Σ5(100) twist boundary with one Co", "site": "in place of one Ni, 0.0 Å from site 4, 12 neighbours at 2.43–2.46 Å and the next at 3.41, +2.0 µB", "energy_from_the_grain_eV": 0.047, "dft_version": "0.2.0", "k_mesh": [4, 4, 2], "energy_eV": -583805.3534084591, "stress_GPa": [[1.7728, -0.0, -0.0], [-0.0, 1.7728, 0.0], [-0.0, 0.0, 0.3083]], "total_site_moment_bohr_magnetons": 82.9, "start_made_by": "relaxation in the learned potential PET-OMat", "start_angstrom": {"symbols": ["Ni", "Ni", "Ni", "Ni", "Ni", "Ni", "Ni", "Ni", "Ni", "Ni", "Ni", "Ni", "Ni", "Ni", "Ni", "Ni", "Ni", "Ni", "Ni", "Ni", "Ni", "Ni", "Ni", "Ni", "Ni", "Ni", "Ni", "Ni", "Ni", "Ni", "Ni", "Ni", "Ni", "Ni", "Co", "Ni", "Ni", "Ni", "Ni", "Ni", "Ni", "Ni", "Ni", "Ni", "Ni", "Ni", "Ni", "Ni", "Ni", "Ni", "Ni", "Ni", "Ni", "Ni", "Ni", "Ni", "Ni", "Ni", "Ni", "Ni", "Ni", "Ni", "Ni", "Ni", "Ni", "Ni", "Ni", "Ni", "Ni", "Ni", "Ni", "Ni", "Ni", "Ni", "Ni", "Ni", "Ni", "Ni", "Ni", "Ni", "Ni", "Ni", "Ni", "Ni", "Ni", "Ni", "Ni", "Ni", "Ni", "Ni", "Ni", "Ni", "Ni", "Ni", "Ni", "Ni", "Ni", "Ni", "Ni", "Ni"], "cell": [[7.378801, -2.4596, 0.0], [2.4596, 7.378801, 0.0], [0.0, 0.0, 17.910358]], "positions": [[7.438569, 2.481489, 14.490268], [2.405084, 2.471587, 14.490268], [2.462202, 4.879934, 14.495961], [4.921827, 2.476538, 14.27356], [7.381451, 0.073143, 14.495961], [8.626715, 3.718295, 16.170435], [3.702583, 3.689491, 16.168813], [6.14107, 1.263586, 16.168813], [1.216937, 1.234781, 16.170435], [8.611227, 1.246738, 16.232025], [7.381427, -2.442662, 0.016243], [7.369192, 0.008183, 0.015383], [7.372217, 2.489426, 0.015431], [2.471437, 2.463651, 0.015431], [2.474463, 4.944893, 0.015383], [1.216147, 1.235838, 1.771581], [8.611227, 1.246738, 1.709578], [8.627506, 3.717239, 1.771581], [3.702837, 3.689994, 1.771028], [6.140817, 1.263082, 1.771028], [2.404681, 2.473449, 3.44835], [2.465694, 4.878153, 3.449105], [7.381427, -2.442662, 3.66599], [7.377959, 0.074924, 3.449105], [7.438973, 2.479628, 3.44835], [2.753383, 5.711113, 12.402728], [7.09027, -0.758037, 12.402728], [6.599869, 2.752337, 12.399753], [8.611227, 1.246738, 12.619528], [3.243786, 2.20074, 12.399753], [6.903978, 1.006445, 10.723978], [1.46391, 1.999529, 10.726699], [8.379743, 2.953548, 10.726699], [2.939675, 3.946632, 10.723978], [7.381427, -2.442662, 10.681519], [8.611227, 1.246738, 8.97132], [3.183925, 2.224073, 8.969273], [2.712552, 5.66663, 8.977871], [7.131102, -0.713554, 8.977871], [6.659728, 2.729004, 8.969273], [2.933916, 3.943344, 7.212439], [4.921827, 2.476538, 7.275521], [6.909737, 1.009732, 7.212439], [1.471266, 2.000811, 7.216051], [8.372388, 2.952266, 7.216051], [7.099811, -0.764921, 5.537001], [6.599057, 2.762964, 5.535567], [8.611227, 1.246738, 5.320754], [3.244598, 2.190112, 5.535567], [2.743843, 5.717998, 5.537001], [2.518431, 0.016913, 14.495961], [7.325222, 4.936163, 14.495961], [4.926779, -0.040204, 14.490268], [7.381427, -2.442662, 14.274031], [4.916876, 4.993281, 14.490268], [3.708875, 1.257295, 16.168813], [6.163583, -1.228351, 16.170435], [3.680071, 6.181428, 16.170435], [6.134779, 3.695782, 16.168813], [3.692027, -1.212862, 16.232025], [4.921827, 2.476538, 0.01446], [4.908939, 4.926928, 0.015431], [2.453471, 0.029174, 0.015383], [7.390183, 4.923902, 0.015383], [4.934713, 0.026148, 0.015431], [6.135283, 3.695528, 1.771028], [3.692027, -1.212862, 1.709578], [3.708372, 1.257548, 1.771028], [6.162526, -1.229142, 1.771581], [3.681127, 6.182218, 1.771581], [7.323441, 4.932671, 3.449105], [4.924917, -0.040608, 3.44835], [4.921827, 2.476538, 3.665038], [4.918737, 4.993684, 3.44835], [2.520212, 0.020406, 3.449105], [5.197625, 0.798497, 12.399753], [4.646028, 4.154579, 12.399753], [1.687251, 0.308096, 12.402728], [3.692027, -1.212862, 12.619528], [8.156402, 4.644981, 12.402728], [4.444818, 5.934455, 10.726699], [6.39192, 4.458689, 10.723978], [3.451732, 0.494387, 10.723978], [5.398836, -0.981378, 10.726699], [4.921827, 2.476538, 10.660815], [3.692027, -1.212862, 8.97132], [8.11192, 4.685814, 8.977871], [5.174292, 0.738637, 8.969273], [4.669361, 4.214439, 8.969273], [1.731735, 0.267262, 8.977871], [5.397554, -0.974022, 7.216051], [7.381427, -2.442662, 7.273295], [4.4461, 5.927099, 7.216051], [6.388633, 4.464448, 7.212439], [3.45502, 0.488628, 7.212439], [4.635401, 4.153768, 5.535567], [1.680366, 0.298555, 5.537001], [3.692027, -1.212862, 5.320754], [8.163286, 4.654521, 5.537001], [5.208253, 0.799309, 5.535567]]}, "relaxed_by_dft_angstrom": {"symbols": ["Ni", "Ni", "Ni", "Ni", "Ni", "Ni", "Ni", "Ni", "Ni", "Ni", "Ni", "Ni", "Ni", "Ni", "Ni", "Ni", "Ni", "Ni", "Ni", "Ni", "Ni", "Ni", "Ni", "Ni", "Ni", "Ni", "Ni", "Ni", "Ni", "Ni", "Ni", "Ni", "Ni", "Ni", "Co", "Ni", "Ni", "Ni", "Ni", "Ni", "Ni", "Ni", "Ni", "Ni", "Ni", "Ni", "Ni", "Ni", "Ni", "Ni", "Ni", "Ni", "Ni", "Ni", "Ni", "Ni", "Ni", "Ni", "Ni", "Ni", "Ni", "Ni", "Ni", "Ni", "Ni", "Ni", "Ni", "Ni", "Ni", "Ni", "Ni", "Ni", "Ni", "Ni", "Ni", "Ni", "Ni", "Ni", "Ni", "Ni", "Ni", "Ni", "Ni", "Ni", "Ni", "Ni", "Ni", "Ni", "Ni", "Ni", "Ni", "Ni", "Ni", "Ni", "Ni", "Ni", "Ni", "Ni", "Ni", "Ni"], "cell": [[7.378801, -2.4596, 0.0], [2.4596, 7.378801, 0.0], [0.0, 0.0, 17.910358]], "positions": [[7.438569, 2.481489, 14.490268], [2.405084, 2.471587, 14.490268], [2.462202, 4.879934, 14.495961], [4.921827, 2.476538, 14.27356], [7.381452, 0.073143, 14.495961], [8.626716, 3.718295, 16.170435], [3.702583, 3.68949, 16.168813], [6.14107, 1.263586, 16.168813], [1.216938, 1.234782, 16.170435], [8.611227, 1.246738, 16.232025], [7.381427, -2.442662, 0.016243], [7.369191, 0.008183, 0.015383], [7.372217, 2.489426, 0.015431], [2.471437, 2.463651, 0.015431], [2.474463, 4.944894, 0.015383], [1.216147, 1.235838, 1.771581], [8.611227, 1.246738, 1.709578], [8.627507, 3.717238, 1.771581], [3.702837, 3.689994, 1.771028], [6.140817, 1.263082, 1.771028], [2.404681, 2.473449, 3.44835], [2.465694, 4.878153, 3.449105], [7.381427, -2.442662, 3.66599], [7.377959, 0.074924, 3.449105], [7.438973, 2.479628, 3.44835], [2.753384, 5.711114, 12.402728], [7.09027, -0.758037, 12.402728], [6.599868, 2.752337, 12.399753], [8.611227, 1.246738, 12.619528], [3.243786, 2.20074, 12.399753], [6.903978, 1.006444, 10.723978], [1.46391, 1.999529, 10.726699], [8.379743, 2.953548, 10.726699], [2.939676, 3.946632, 10.723978], [7.381427, -2.442662, 10.681519], [8.611227, 1.246738, 8.97132], [3.183926, 2.224073, 8.969273], [2.712551, 5.66663, 8.977871], [7.131102, -0.713554, 8.977871], [6.659728, 2.729004, 8.969273], [2.933917, 3.943344, 7.212439], [4.921827, 2.476538, 7.275521], [6.909737, 1.009732, 7.212439], [1.471266, 2.000811, 7.216051], [8.372388, 2.952265, 7.216051], [7.09981, -0.764921, 5.537001], [6.599056, 2.762964, 5.535567], [8.611227, 1.246738, 5.320754], [3.244597, 2.190112, 5.535567], [2.743843, 5.717998, 5.537001], [2.518431, 0.016914, 14.495961], [7.325222, 4.936163, 14.495961], [4.926778, -0.040204, 14.490268], [7.381427, -2.442662, 14.274031], [4.916876, 4.993281, 14.490268], [3.708875, 1.257295, 16.168813], [6.163583, -1.228351, 16.170435], [3.68007, 6.181428, 16.170435], [6.134779, 3.695782, 16.168813], [3.692027, -1.212862, 16.232025], [4.921827, 2.476538, 0.01446], [4.90894, 4.926928, 0.015431], [2.453471, 0.029174, 0.015383], [7.390182, 4.923902, 0.015383], [4.934714, 0.026148, 0.015431], [6.135283, 3.695528, 1.771028], [3.692027, -1.212862, 1.709578], [3.708371, 1.257548, 1.771028], [6.162527, -1.229142, 1.771581], [3.681127, 6.182218, 1.771581], [7.323441, 4.932671, 3.449105], [4.924917, -0.040608, 3.44835], [4.921827, 2.476538, 3.665038], [4.918737, 4.993684, 3.44835], [2.520212, 0.020406, 3.449105], [5.197625, 0.798497, 12.399753], [4.646028, 4.154579, 12.399753], [1.687252, 0.308095, 12.402728], [3.692027, -1.212862, 12.619528], [8.156402, 4.644981, 12.402728], [4.444818, 5.934455, 10.726699], [6.391921, 4.45869, 10.723978], [3.451733, 0.494387, 10.723978], [5.398836, -0.981378, 10.726699], [4.921827, 2.476538, 10.660815], [3.692027, -1.212862, 8.97132], [8.111919, 4.685814, 8.977871], [5.174292, 0.738637, 8.969273], [4.669361, 4.214439, 8.969273], [1.731735, 0.267263, 8.977871], [5.397554, -0.974023, 7.216051], [7.381427, -2.442662, 7.273295], [4.4461, 5.927099, 7.216051], [6.388633, 4.464448, 7.212439], [3.455021, 0.488628, 7.212439], [4.635401, 4.153768, 5.535567], [1.680367, 0.298555, 5.537001], [3.692027, -1.212862, 5.320754], [8.163287, 4.654522, 5.537001], [5.208253, 0.799309, 5.535567]]}}], "run_times": ["r²SCAN equation of state in the DFT code (1 atoms): 30 s on 16 vCPUs (AMD EPYC).", "vibrations with the learned potential PET-OMat (108 atoms): 71 s on 16 vCPUs (AMD EPYC).", "search for sites, and vibrations, with the learned potential PET-OMat, 4 runs (88 to 108 atoms): 90 to 212 s each on 16 vCPUs (AMD EPYC, Intel Xeon).", "r²SCAN relaxation, 4 runs (100 to 108 atoms): 260 to 606 s each on 16 vCPUs (AMD EPYC).", "search for the boundary's structure with the learned potential PET-OMat, 3 runs (88 to 100 atoms): 43 to 80 s each on 16 vCPUs (AMD EPYC, Intel Xeon).", "r²SCAN relaxation, 11 runs (88 to 100 atoms): 182 to 2,720 s each on 60 vCPUs (AMD EPYC)."]}